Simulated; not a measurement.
{"series": "Quadrupole couplings: added H atoms in amorphous In–Ga oxide (In:Ga = 1:1)", "what_changes": "the site", "about": "These values are gathered from the members' own records, and the series may have further members that aren't given here. A pair of members is compared in the methods that have both. The methods disagree on it if two put it in opposite orders, each by more than any stated margin, and it's otherwise too close to tell if one is within that margin. Signs are counted likewise. A percentage is null where the mean size is within the margin. Agreement between methods doesn't show that they're right.", "quantities": [{"quantity": "the size of ⁷¹Ga's C_Q at the nearest metal to an H on metal at charge −1, in MHz", "methods_and_checks": ["Plane-wave PAW DFT in VASP 6.6.1, with the potentials In_d, Ga_d_GW, Zn, O and H, at 450 eV, in a periodic amorphous cell of about 72 metal atoms, made self-consistent at the one k-point (¼, ¼, ¼). Each run begins with a rough one in PBEsol, which in a charged cell gives a BRMIX warning, as it starts from neutral atoms. Every run is a single point at a structure that r²SCAN relaxed in our DFT code, in a cell that a learned potential had quenched. A defect's structure is a minimum from a search about one site. It needn't be the lowest there, nor its charge the stable one. The cell has one defect for about 100 O, and a uniform background cancels any charge. Its O are matched to the perfect film's by the least movement, which also names any vacant site, and a distance from the defect is from the nearest of that site and its H. r²SCAN and LAK are meta-GGAs, and HSE06 is a screened hybrid. A quadrupole coupling, as NMR sees it, is C_Q = eQV_zz/h, where V_zz is the largest principal value in size of the electric field gradient at the nucleus, with the atoms at rest and no spin. η is that tensor's asymmetry, from 0 to 1, and near 1 the sign of C_Q means little. Q is 2.85783 for ²H, −25.58 for ¹⁷O, 772 for ¹¹⁵In, 107 for ⁷¹Ga and 122 for ⁶⁷Zn, in mb (Pyykkö, Mol. Phys. 116, 1328, 2018), the last good to 8%. The cores are frozen, so their polarisation is left out. The atoms described are any H, any hydroxyl's O, the nearest metal to any H on metal and, where electrons are trapped, the nearby metal or pair of metals whose spheres gain most s electrons in r²SCAN. Beside an H, those must also match the metals that hold the electrons in our DFT code. If that leaves no O or no metal, the most changed one is added, which is that within 4 Å whose 1s level the defect moves most, up or down. In, Ga and Zn count as bonded to O within 2.65, 2.35 and 2.5 Å, and to H within 2.45, 2.2 and 2.25, and H to O within 1.3. Against PySCF's r²SCAN with all electrons in 11 small molecules, the gradients at In, Ga and Zn were on average 10 to 12% too small with the usual potentials, and 2 to 4% with semicore ones, which free the next s and p shells. With either they were about 4% too small at O, and 3% too large at H. In four cells of amorphous InGaZnO₄, semicore potentials raised In's by 10%, Ga's by 9% and Zn's by 4%. No value here is corrected for that. In five defects' cells with the usual potentials, a cutoff of 600 eV or four k-points moved an element's in r²SCAN by under 1% on average. No larger cell was tried, and no second code has repeated a film. Against seven measured couplings of Zn, Ga and O in crystalline oxides and hydroxides, r²SCAN's median miss was 20%, which misses our bar of 15%, LAK's 20% and HSE06's 18%. r²SCAN's were 20 to 26% too small at three Ga, 43% at the one Zn, and up to 17% too large at three O. With semicore potentials, which we tried afterwards, its median miss was 18%. We found none at In or H, or in a film."], "members": [{"member": "cell 1, site 124, Ga 36 (3 O and 1 H)", "note": "Its form is of a sort that usually isn't the lowest at this charge.", "r²SCAN": 12.6, "LAK": 12.5, "HSE06": 12.8}, {"member": "cell 1, site 140, Ga 65 (4 O and 1 H)", "note": "Its form leaves a lasting rearrangement of the film. Its form is of a sort that usually isn't the lowest at this charge.", "r²SCAN": 23.4, "LAK": 23.6, "HSE06": 23.8}, {"member": "cell 1, site 163, Ga 46 (4 O and 1 H)", "note": "Its form leaves a lasting rearrangement of the film. Its form is of a sort that usually isn't the lowest at this charge.", "r²SCAN": 18.9, "LAK": 18.9, "HSE06": 19.8}, {"member": "cell 1, site 78, Ga 70 (4 O and 1 H)", "note": "Its form is of a sort that usually isn't the lowest at this charge.", "r²SCAN": 10.3, "LAK": 10.2, "HSE06": 10.9}, {"member": "cell 2, site 105, Ga 71 (4 O and 1 H)", "note": "Its form is of a sort that usually isn't the lowest at this charge.", "LAK": 17.9, "HSE06": 18.1}, {"member": "cell 2, site 133, Ga 50 (3 O and 1 H)", "note": "Its form is of a sort that usually isn't the lowest at this charge.", "r²SCAN": 24.8, "LAK": 25.1, "HSE06": 25.5}, {"member": "cell 2, site 170, Ga 58 (3 O and 1 H)", "note": "Its form is of a sort that usually isn't the lowest at this charge.", "r²SCAN": 20.0, "LAK": 19.8, "HSE06": 20.4}, {"note": "Its form is of a sort that usually isn't the lowest at this charge.", "r²SCAN": 16.4, "LAK": 16.4, "HSE06": 17.1}, {"member": "cell 3, site 88, Ga 56 (4 O and 1 H)", "note": "Its form leaves a lasting rearrangement of the film. Its form is of a sort that usually isn't the lowest at this charge.", "r²SCAN": 23.9, "LAK": 24.0, "HSE06": 24.5}, {"member": "cell 4, site 108, Ga 65 (5 O and 1 H)", "note": "Its form is of a sort that usually isn't the lowest at this charge.", "LAK": 18.1, "HSE06": 18.0}, {"member": "cell 5, site 122, Ga 42 (4 O and 1 H)", "note": "Its form is of a sort that usually isn't the lowest at this charge.", "r²SCAN": 19.0, "LAK": 19.0, "HSE06": 19.3}, {"member": "cell 5, site 135, Ga 40 (3 O and 1 H)", "note": "Its form is of a sort that usually isn't the lowest at this charge.", "r²SCAN": 29.4, "HSE06": 30.3}, {"member": "cell 5, site 99, Ga 53 (4 O and 1 H)", "note": "Its form is of a sort that usually isn't the lowest at this charge.", "r²SCAN": 9.7, "LAK": 9.9, "HSE06": 10.2}, {"member": "cell 6, site 109, Ga 63 (4 O and 1 H)", "note": "Its form leaves a lasting rearrangement of the film. Its form is of a sort that usually isn't the lowest at this charge.", "r²SCAN": 17.2, "LAK": 17.4, "HSE06": 18.1}, {"member": "cell 7, site 74, Ga 36 (4 O and 1 H)", "note": "Its form is of a sort that usually isn't the lowest at this charge.", "r²SCAN": 10.4, "LAK": 10.4, "HSE06": 10.5}, {"member": "cell 7, site 87, Ga 67 (3 O and 1 H)", "note": "Its form leaves a lasting rearrangement of the film. Its form is of a sort that usually isn't the lowest at this charge.", "r²SCAN": 24.0, "LAK": 23.9, "HSE06": 24.6}, {"member": "cell 8, site 135, Ga 63 (4 O and 1 H)", "note": "Its form is of a sort that usually isn't the lowest at this charge.", "r²SCAN": 18.5, "LAK": 18.4, "HSE06": 19.1}, {"member": "cell 8, site 169, Ga 66 (4 O and 1 H)", "note": "Its form is of a sort that usually isn't the lowest at this charge.", "r²SCAN": 30.1, "LAK": 30.2}, {"member": "cell 8, site 73, Ga 46 (4 O and 1 H)", "note": "Its form is of a sort that usually isn't the lowest at this charge.", "r²SCAN": 9.4, "LAK": 9.5, "HSE06": 9.9}, {"member": "cell 8, site 88, Ga 48 (3 O and 1 H)", "note": "Its form leaves a lasting rearrangement of the film. Its form is of a sort that usually isn't the lowest at this charge.", "r²SCAN": 29.7, "LAK": 29.6, "HSE06": 30.7}]}, {"quantity": "the size of ⁷¹Ga's C_Q at a metal with a share of the trapped electrons at charge −1 (with two electrons trapped on metals), in MHz", "methods_and_checks": ["Plane-wave PAW DFT in VASP 6.6.1, with the potentials In_d, Ga_d_GW, Zn, O and H, at 450 eV, in a periodic amorphous cell of about 72 metal atoms, made self-consistent at the one k-point (¼, ¼, ¼). Each run begins with a rough one in PBEsol, which in a charged cell gives a BRMIX warning, as it starts from neutral atoms. Every run is a single point at a structure that r²SCAN relaxed in our DFT code, in a cell that a learned potential had quenched. A defect's structure is a minimum from a search about one site. It needn't be the lowest there, nor its charge the stable one. The cell has one defect for about 100 O, and a uniform background cancels any charge. Its O are matched to the perfect film's by the least movement, which also names any vacant site, and a distance from the defect is from the nearest of that site and its H. r²SCAN and LAK are meta-GGAs, and HSE06 is a screened hybrid. A quadrupole coupling, as NMR sees it, is C_Q = eQV_zz/h, where V_zz is the largest principal value in size of the electric field gradient at the nucleus, with the atoms at rest and no spin. η is that tensor's asymmetry, from 0 to 1, and near 1 the sign of C_Q means little. Q is 2.85783 for ²H, −25.58 for ¹⁷O, 772 for ¹¹⁵In, 107 for ⁷¹Ga and 122 for ⁶⁷Zn, in mb (Pyykkö, Mol. Phys. 116, 1328, 2018), the last good to 8%. The cores are frozen, so their polarisation is left out. The atoms described are any H, any hydroxyl's O, the nearest metal to any H on metal and, where electrons are trapped, the nearby metal or pair of metals whose spheres gain most s electrons in r²SCAN. Beside an H, those must also match the metals that hold the electrons in our DFT code. If that leaves no O or no metal, the most changed one is added, which is that within 4 Å whose 1s level the defect moves most, up or down. In, Ga and Zn count as bonded to O within 2.65, 2.35 and 2.5 Å, and to H within 2.45, 2.2 and 2.25, and H to O within 1.3. Against PySCF's r²SCAN with all electrons in 11 small molecules, the gradients at In, Ga and Zn were on average 10 to 12% too small with the usual potentials, and 2 to 4% with semicore ones, which free the next s and p shells. With either they were about 4% too small at O, and 3% too large at H. In four cells of amorphous InGaZnO₄, semicore potentials raised In's by 10%, Ga's by 9% and Zn's by 4%. No value here is corrected for that. In five defects' cells with the usual potentials, a cutoff of 600 eV or four k-points moved an element's in r²SCAN by under 1% on average. No larger cell was tried, and no second code has repeated a film. Against seven measured couplings of Zn, Ga and O in crystalline oxides and hydroxides, r²SCAN's median miss was 20%, which misses our bar of 15%, LAK's 20% and HSE06's 18%. r²SCAN's were 20 to 26% too small at three Ga, 43% at the one Zn, and up to 17% too large at three O. With semicore potentials, which we tried afterwards, its median miss was 18%. We found none at In or H, or in a film."], "members": [{"member": "cell 1, site 124, Ga 38 (4 O)", "note": "Its form leaves a lasting rearrangement of the film. Its form is of a sort that in HSE06 is almost never as stable as charge +1, except in Ga-rich films with no In.", "r²SCAN": 11.1, "LAK": 11.2, "HSE06": 11.5}, {"member": "cell 1, site 140, Ga 47 (3 O)", "note": "Its form is shallow in r²SCAN, and may ionise in a larger cell. Its form leaves a lasting rearrangement of the film. Its form is of a sort that in HSE06 is almost never as stable as charge +1, except in Ga-rich films with no In.", "r²SCAN": 23.5, "LAK": 25.7, "HSE06": 25.1}, {"note": "Its form leaves a lasting rearrangement of the film. Its form is of a sort that in HSE06 is almost never as stable as charge +1, except in Ga-rich films with no In."}, {"note": "Its form leaves a lasting rearrangement of the film. Its form is of a sort that in HSE06 is almost never as stable as charge +1, except in Ga-rich films with no In."}, {"member": "cell 3, site 149, Ga 48 (3 O)", "note": "Its form is shallow in r²SCAN, and may ionise in a larger cell. Its form is of a sort that in HSE06 is almost never as stable as charge +1, except in Ga-rich films with no In.", "r²SCAN": 20.4, "LAK": 21.6, "HSE06": 21.7}, {"member": "cell 3, site 88, Ga 52 (3 O)", "note": "Its form leaves a lasting rearrangement of the film. Its form lies over another that a wider search found at its site. Its form is of a sort that in HSE06 is almost never as stable as charge +1, except in Ga-rich films with no In.", "r²SCAN": 11.9, "LAK": 12.9, "HSE06": 12.4}, {"member": "cell 5, site 99, Ga 55 (3 O)", "note": "Its form leaves a lasting rearrangement of the film. Its form is of a sort that in HSE06 is almost never as stable as charge +1, except in Ga-rich films with no In.", "r²SCAN": 21.4, "LAK": 23.3, "HSE06": 22.5}, {"member": "cell 6, site 122, Ga 64 (3 O)", "note": "Its form is of a sort that in HSE06 is almost never as stable as charge +1, except in Ga-rich films with no In.", "r²SCAN": 8.5, "LAK": 10.2, "HSE06": 9.0}, {"member": "cell 7, site 87, Ga 49 (3 O)", "note": "Its form leaves a lasting rearrangement of the film. Its form is of a sort that in HSE06 is almost never as stable as charge +1, except in Ga-rich films with no In.", "r²SCAN": 14.5, "LAK": 16.1, "HSE06": 15.0}, {"member": "cell 8, site 135, Ga 62 (3 O)", "note": "Its form is shallow in r²SCAN, and may ionise in a larger cell. Its form leaves a lasting rearrangement of the film. Its form is of a sort that in HSE06 is almost never as stable as charge +1, except in Ga-rich films with no In.", "r²SCAN": 19.2, "LAK": 21.1, "HSE06": 21.0}, {"member": "cell 8, site 135, Ga 64 (4 O)", "note": "Its form is shallow in r²SCAN, and may ionise in a larger cell. Its form leaves a lasting rearrangement of the film. Its form is of a sort that in HSE06 is almost never as stable as charge +1, except in Ga-rich films with no In.", "r²SCAN": 22.8, "LAK": 24.5, "HSE06": 24.5}]}, {"quantity": "the size of ⁷¹Ga's C_Q at the most changed metal within 4 Å at charge +1, in MHz", "methods_and_checks": ["Plane-wave PAW DFT in VASP 6.6.1, with the potentials In_d, Ga_d_GW, Zn, O and H, at 450 eV, in a periodic amorphous cell of about 72 metal atoms, made self-consistent at the one k-point (¼, ¼, ¼). Each run begins with a rough one in PBEsol, which in a charged cell gives a BRMIX warning, as it starts from neutral atoms. Every run is a single point at a structure that r²SCAN relaxed in our DFT code, in a cell that a learned potential had quenched. A defect's structure is a minimum from a search about one site. It needn't be the lowest there, nor its charge the stable one. The cell has one defect for about 100 O, and a uniform background cancels any charge. Its O are matched to the perfect film's by the least movement, which also names any vacant site, and a distance from the defect is from the nearest of that site and its H. r²SCAN and LAK are meta-GGAs, and HSE06 is a screened hybrid. A quadrupole coupling, as NMR sees it, is C_Q = eQV_zz/h, where V_zz is the largest principal value in size of the electric field gradient at the nucleus, with the atoms at rest and no spin. η is that tensor's asymmetry, from 0 to 1, and near 1 the sign of C_Q means little. Q is 2.85783 for ²H, −25.58 for ¹⁷O, 772 for ¹¹⁵In, 107 for ⁷¹Ga and 122 for ⁶⁷Zn, in mb (Pyykkö, Mol. Phys. 116, 1328, 2018), the last good to 8%. The cores are frozen, so their polarisation is left out. The atoms described are any H, any hydroxyl's O, the nearest metal to any H on metal and, where electrons are trapped, the nearby metal or pair of metals whose spheres gain most s electrons in r²SCAN. Beside an H, those must also match the metals that hold the electrons in our DFT code. If that leaves no O or no metal, the most changed one is added, which is that within 4 Å whose 1s level the defect moves most, up or down. In, Ga and Zn count as bonded to O within 2.65, 2.35 and 2.5 Å, and to H within 2.45, 2.2 and 2.25, and H to O within 1.3. Against PySCF's r²SCAN with all electrons in 11 small molecules, the gradients at In, Ga and Zn were on average 10 to 12% too small with the usual potentials, and 2 to 4% with semicore ones, which free the next s and p shells. With either they were about 4% too small at O, and 3% too large at H. In four cells of amorphous InGaZnO₄, semicore potentials raised In's by 10%, Ga's by 9% and Zn's by 4%. No value here is corrected for that. In five defects' cells with the usual potentials, a cutoff of 600 eV or four k-points moved an element's in r²SCAN by under 1% on average. No larger cell was tried, and no second code has repeated a film. Against seven measured couplings of Zn, Ga and O in crystalline oxides and hydroxides, r²SCAN's median miss was 20%, which misses our bar of 15%, LAK's 20% and HSE06's 18%. r²SCAN's were 20 to 26% too small at three Ga, 43% at the one Zn, and up to 17% too large at three O. With semicore potentials, which we tried afterwards, its median miss was 18%. We found none at In or H, or in a film."], "members": [{"member": "cell 1, site 124, Ga 67 (5 O)", "r²SCAN": 8.8, "LAK": 8.6, "HSE06": 9.0}, {"r²SCAN": 17.6, "HSE06": 18.2}, {"member": "cell 2, site 105, Ga 52 (5 O)", "r²SCAN": 7.1, "LAK": 7.1, "HSE06": 7.3}, {"r²SCAN": 23.9, "LAK": 24.0, "HSE06": 25.1}, {"member": "cell 3, site 88, Ga 65 (4 O)", "note": "Its form leaves a lasting rearrangement of the film. Its form lies over another that a wider search found at its site.", "r²SCAN": 13.8, "LAK": 13.9, "HSE06": 14.4}, {"member": "cell 4, site 108, Ga 56 (5 O)", "r²SCAN": 29.8, "LAK": 30.0}, {"member": "cell 5, site 125, Ga 60 (4 O)", "r²SCAN": 15.4, "LAK": 15.5, "HSE06": 16.2}, {"member": "cell 6, site 122, Ga 39 (5 O)", "r²SCAN": 23.3, "LAK": 23.8, "HSE06": 24.3}, {"member": "cell 6, site 76, Ga 41 (4 O)", "note": "Its form leaves a lasting rearrangement of the film.", "r²SCAN": 20.3, "LAK": 20.3, "HSE06": 21.2}, {"member": "cell 7, site 87, Ga 49 (4 O)", "r²SCAN": 18.4, "LAK": 18.6, "HSE06": 19.1}, {"member": "cell 8, site 135, Ga 64 (4 O)", "r²SCAN": 16.3, "LAK": 16.3, "HSE06": 17.0}, {"member": "cell 8, site 169, Ga 54 (4 O)", "r²SCAN": 12.4, "LAK": 12.4, "HSE06": 12.8}, {"member": "cell 8, site 88, Ga 50 (4 O)", "r²SCAN": 16.0, "LAK": 16.0, "HSE06": 16.6}]}, {"quantity": "the size of ²H's C_Q at an H on metal at charge −1, in MHz", "methods_and_checks": ["Plane-wave PAW DFT in VASP 6.6.1, with the potentials In_d, Ga_d_GW, Zn, O and H, at 450 eV, in a periodic amorphous cell of about 72 metal atoms, made self-consistent at the one k-point (¼, ¼, ¼). Each run begins with a rough one in PBEsol, which in a charged cell gives a BRMIX warning, as it starts from neutral atoms. Every run is a single point at a structure that r²SCAN relaxed in our DFT code, in a cell that a learned potential had quenched. A defect's structure is a minimum from a search about one site. It needn't be the lowest there, nor its charge the stable one. The cell has one defect for about 100 O, and a uniform background cancels any charge. Its O are matched to the perfect film's by the least movement, which also names any vacant site, and a distance from the defect is from the nearest of that site and its H. r²SCAN and LAK are meta-GGAs, and HSE06 is a screened hybrid. A quadrupole coupling, as NMR sees it, is C_Q = eQV_zz/h, where V_zz is the largest principal value in size of the electric field gradient at the nucleus, with the atoms at rest and no spin. η is that tensor's asymmetry, from 0 to 1, and near 1 the sign of C_Q means little. Q is 2.85783 for ²H, −25.58 for ¹⁷O, 772 for ¹¹⁵In, 107 for ⁷¹Ga and 122 for ⁶⁷Zn, in mb (Pyykkö, Mol. Phys. 116, 1328, 2018), the last good to 8%. The cores are frozen, so their polarisation is left out. The atoms described are any H, any hydroxyl's O, the nearest metal to any H on metal and, where electrons are trapped, the nearby metal or pair of metals whose spheres gain most s electrons in r²SCAN. Beside an H, those must also match the metals that hold the electrons in our DFT code. If that leaves no O or no metal, the most changed one is added, which is that within 4 Å whose 1s level the defect moves most, up or down. In, Ga and Zn count as bonded to O within 2.65, 2.35 and 2.5 Å, and to H within 2.45, 2.2 and 2.25, and H to O within 1.3. Against PySCF's r²SCAN with all electrons in 11 small molecules, the gradients at In, Ga and Zn were on average 10 to 12% too small with the usual potentials, and 2 to 4% with semicore ones, which free the next s and p shells. With either they were about 4% too small at O, and 3% too large at H. In four cells of amorphous InGaZnO₄, semicore potentials raised In's by 10%, Ga's by 9% and Zn's by 4%. No value here is corrected for that. In five defects' cells with the usual potentials, a cutoff of 600 eV or four k-points moved an element's in r²SCAN by under 1% on average. No larger cell was tried, and no second code has repeated a film. Against seven measured couplings of Zn, Ga and O in crystalline oxides and hydroxides, r²SCAN's median miss was 20%, which misses our bar of 15%, LAK's 20% and HSE06's 18%. r²SCAN's were 20 to 26% too small at three Ga, 43% at the one Zn, and up to 17% too large at three O. With semicore potentials, which we tried afterwards, its median miss was 18%. We found none at In or H, or in a film."], "members": [{"note": "Its form is of a sort that usually isn't the lowest at this charge.", "r²SCAN": 0.105, "LAK": 0.109, "HSE06": 0.106}, {"note": "Its form leaves a lasting rearrangement of the film. Its form is of a sort that usually isn't the lowest at this charge.", "r²SCAN": 0.056, "LAK": 0.059, "HSE06": 0.058}, {"note": "Its form leaves a lasting rearrangement of the film. Its form is of a sort that usually isn't the lowest at this charge.", "r²SCAN": 0.066, "LAK": 0.069, "HSE06": 0.069}, {"note": "Its form is of a sort that usually isn't the lowest at this charge.", "r²SCAN": 0.071, "LAK": 0.074, "HSE06": 0.074}, {"note": "Its form is of a sort that usually isn't the lowest at this charge.", "r²SCAN": 0.058, "LAK": 0.06, "HSE06": 0.059}, {"note": "Its form is of a sort that usually isn't the lowest at this charge.", "r²SCAN": 0.068, "LAK": 0.071, "HSE06": 0.071}, {"note": "Its form is of a sort that usually isn't the lowest at this charge.", "r²SCAN": 0.068, "LAK": 0.071, "HSE06": 0.07}, {"note": "Its form is of a sort that usually isn't the lowest at this charge.", "r²SCAN": 0.077, "LAK": 0.08, "HSE06": 0.077}, {"note": "Its form is of a sort that usually isn't the lowest at this charge.", "r²SCAN": 0.101, "LAK": 0.105, "HSE06": 0.104}, {"note": "Its form is of a sort that usually isn't the lowest at this charge.", "r²SCAN": 0.052, "LAK": 0.054, "HSE06": 0.053}, {"note": "Its form leaves a lasting rearrangement of the film. Its form is of a sort that usually isn't the lowest at this charge.", "r²SCAN": 0.059, "LAK": 0.062, "HSE06": 0.061}, {"note": "Its form leaves a lasting rearrangement of the film. Its form is of a sort that usually isn't the lowest at this charge.", "r²SCAN": 0.105, "LAK": 0.109, "HSE06": 0.108}, {"note": "Its form is of a sort that usually isn't the lowest at this charge.", "r²SCAN": 0.072, "LAK": 0.075, "HSE06": 0.075}, {"note": "Its form is of a sort that usually isn't the lowest at this charge.", "r²SCAN": 0.042, "LAK": 0.044, "HSE06": 0.043}, {"note": "Its form leaves a lasting rearrangement of the film. Its form is of a sort that usually isn't the lowest at this charge.", "r²SCAN": 0.072, "LAK": 0.075, "HSE06": 0.072}, {"note": "Its form is of a sort that usually isn't the lowest at this charge.", "r²SCAN": 0.041, "LAK": 0.043, "HSE06": 0.042}, {"note": "Its form is of a sort that usually isn't the lowest at this charge.", "r²SCAN": 0.106, "LAK": 0.109, "HSE06": 0.108}, {"note": "Its form leaves a lasting rearrangement of the film. Its form is of a sort that usually isn't the lowest at this charge.", "r²SCAN": 0.066, "LAK": 0.069, "HSE06": 0.068}, {"note": "Its form is of a sort that usually isn't the lowest at this charge.", "r²SCAN": 0.079, "LAK": 0.083, "HSE06": 0.08}, {"note": "Its form is of a sort that usually isn't the lowest at this charge.", "r²SCAN": 0.042, "LAK": 0.044, "HSE06": 0.044}, {"note": "Its form leaves a lasting rearrangement of the film. Its form is of a sort that usually isn't the lowest at this charge.", "r²SCAN": 0.081, "LAK": 0.084, "HSE06": 0.084}, {"note": "Its form leaves a lasting rearrangement of the film. Its form is of a sort that usually isn't the lowest at this charge.", "r²SCAN": 0.056, "LAK": 0.059, "HSE06": 0.057}, {"note": "Its form is of a sort that usually isn't the lowest at this charge.", "r²SCAN": 0.055, "LAK": 0.057, "HSE06": 0.055}, {"note": "Its form is of a sort that usually isn't the lowest at this charge.", "r²SCAN": 0.076, "LAK": 0.079, "HSE06": 0.078}, {"note": "Its form is of a sort that usually isn't the lowest at this charge.", "r²SCAN": 0.041, "LAK": 0.042, "HSE06": 0.042}, {"note": "Its form is of a sort that usually isn't the lowest at this charge.", "r²SCAN": 0.076, "LAK": 0.08, "HSE06": 0.077}, {"note": "Its form is of a sort that usually isn't the lowest at this charge.", "r²SCAN": 0.08, "LAK": 0.084, "HSE06": 0.082}, {"note": "Its form leaves a lasting rearrangement of the film. Its form is of a sort that usually isn't the lowest at this charge.", "r²SCAN": 0.081, "LAK": 0.084, "HSE06": 0.081}, {"note": "Its form is of a sort that usually isn't the lowest at this charge.", "r²SCAN": 0.032, "LAK": 0.033, "HSE06": 0.034}, {"note": "Its form is of a sort that usually isn't the lowest at this charge.", "r²SCAN": 0.103, "LAK": 0.107, "HSE06": 0.104}, {"note": "Its form is of a sort that usually isn't the lowest at this charge.", "r²SCAN": 0.039, "LAK": 0.041, "HSE06": 0.04}, {"note": "Its form leaves a lasting rearrangement of the film. Its form is of a sort that usually isn't the lowest at this charge.", "r²SCAN": 0.089, "LAK": 0.091, "HSE06": 0.092}], "agreement": {"margin": 0.002, "all methods": {"on_each_member's_sign": {"agree": 32, "disagree": 0}, "on_each_pair's_order": {"agree": 449, "disagree": 0, "too_close_to_tell": 47}}, "LAK against r²SCAN": {"on_each_member's_sign": {"agree": 32, "disagree": 0}, "on_each_pair's_order": {"agree": 456, "disagree": 0, "too_close_to_tell": 40}, "mean_difference": 0.00284, "mean_absolute_difference_as_percent_of_the_mean_size": 4.1, "mean_absolute_difference_in_changes_between_members_as_percent_of_their_mean_size": 3.8}, "HSE06 against r²SCAN": {"on_each_member's_sign": {"agree": 32, "disagree": 0}, "on_each_pair's_order": {"agree": 450, "disagree": 0, "too_close_to_tell": 46}, "mean_difference": 0.00166, "mean_absolute_difference_as_percent_of_the_mean_size": 2.4, "mean_absolute_difference_in_changes_between_members_as_percent_of_their_mean_size": 4.7}}}, {"quantity": "the size of ²H's C_Q at a hydroxyl's H at charge +1, in MHz", "methods_and_checks": ["Plane-wave PAW DFT in VASP 6.6.1, with the potentials In_d, Ga_d_GW, Zn, O and H, at 450 eV, in a periodic amorphous cell of about 72 metal atoms, made self-consistent at the one k-point (¼, ¼, ¼). Each run begins with a rough one in PBEsol, which in a charged cell gives a BRMIX warning, as it starts from neutral atoms. Every run is a single point at a structure that r²SCAN relaxed in our DFT code, in a cell that a learned potential had quenched. A defect's structure is a minimum from a search about one site. It needn't be the lowest there, nor its charge the stable one. The cell has one defect for about 100 O, and a uniform background cancels any charge. Its O are matched to the perfect film's by the least movement, which also names any vacant site, and a distance from the defect is from the nearest of that site and its H. r²SCAN and LAK are meta-GGAs, and HSE06 is a screened hybrid. A quadrupole coupling, as NMR sees it, is C_Q = eQV_zz/h, where V_zz is the largest principal value in size of the electric field gradient at the nucleus, with the atoms at rest and no spin. η is that tensor's asymmetry, from 0 to 1, and near 1 the sign of C_Q means little. Q is 2.85783 for ²H, −25.58 for ¹⁷O, 772 for ¹¹⁵In, 107 for ⁷¹Ga and 122 for ⁶⁷Zn, in mb (Pyykkö, Mol. Phys. 116, 1328, 2018), the last good to 8%. The cores are frozen, so their polarisation is left out. The atoms described are any H, any hydroxyl's O, the nearest metal to any H on metal and, where electrons are trapped, the nearby metal or pair of metals whose spheres gain most s electrons in r²SCAN. Beside an H, those must also match the metals that hold the electrons in our DFT code. If that leaves no O or no metal, the most changed one is added, which is that within 4 Å whose 1s level the defect moves most, up or down. In, Ga and Zn count as bonded to O within 2.65, 2.35 and 2.5 Å, and to H within 2.45, 2.2 and 2.25, and H to O within 1.3. Against PySCF's r²SCAN with all electrons in 11 small molecules, the gradients at In, Ga and Zn were on average 10 to 12% too small with the usual potentials, and 2 to 4% with semicore ones, which free the next s and p shells. With either they were about 4% too small at O, and 3% too large at H. In four cells of amorphous InGaZnO₄, semicore potentials raised In's by 10%, Ga's by 9% and Zn's by 4%. No value here is corrected for that. In five defects' cells with the usual potentials, a cutoff of 600 eV or four k-points moved an element's in r²SCAN by under 1% on average. No larger cell was tried, and no second code has repeated a film. Against seven measured couplings of Zn, Ga and O in crystalline oxides and hydroxides, r²SCAN's median miss was 20%, which misses our bar of 15%, LAK's 20% and HSE06's 18%. r²SCAN's were 20 to 26% too small at three Ga, 43% at the one Zn, and up to 17% too large at three O. With semicore potentials, which we tried afterwards, its median miss was 18%. We found none at In or H, or in a film."], "members": [{"r²SCAN": 0.173, "LAK": 0.17, "HSE06": 0.173}, {"note": "Its form lies over another that a wider search found at its site.", "r²SCAN": 0.193, "LAK": 0.19, "HSE06": 0.193}, {"r²SCAN": 0.252, "LAK": 0.251, "HSE06": 0.253}, {"note": "Its form lies over another that a wider search found at its site.", "r²SCAN": 0.212, "LAK": 0.21, "HSE06": 0.213}, {"r²SCAN": 0.142, "LAK": 0.136, "HSE06": 0.142}, {"r²SCAN": 0.276, "LAK": 0.276}, {"r²SCAN": 0.245, "LAK": 0.245, "HSE06": 0.247}, {"r²SCAN": 0.231, "LAK": 0.23, "HSE06": 0.232}, {"r²SCAN": 0.256, "LAK": 0.256, "HSE06": 0.257}, {"r²SCAN": 0.238, "LAK": 0.237, "HSE06": 0.239}, {"note": "Its form leaves a lasting rearrangement of the film.", "r²SCAN": 0.123, "LAK": 0.117, "HSE06": 0.122}, {"note": "Its form leaves a lasting rearrangement of the film. Its form lies over another that a wider search found at its site.", "r²SCAN": 0.234, "LAK": 0.233, "HSE06": 0.235}, {"r²SCAN": 0.29, "LAK": 0.29, "HSE06": 0.291}, {"note": "Its form leaves a lasting rearrangement of the film.", "r²SCAN": 0.251, "LAK": 0.25, "HSE06": 0.252}, {"r²SCAN": 0.24, "LAK": 0.239, "HSE06": 0.241}, {"note": "Its form leaves a lasting rearrangement of the film.", "r²SCAN": 0.254, "LAK": 0.253, "HSE06": 0.255}, {"r²SCAN": 0.263, "LAK": 0.263, "HSE06": 0.265}, {"r²SCAN": 0.117, "LAK": 0.111, "HSE06": 0.115}, {"r²SCAN": 0.149, "LAK": 0.145, "HSE06": 0.15}, {"note": "Its form leaves a lasting rearrangement of the film.", "r²SCAN": 0.274, "LAK": 0.274, "HSE06": 0.276}, {"r²SCAN": 0.271, "LAK": 0.271, "HSE06": 0.272}, {"r²SCAN": 0.257, "LAK": 0.257, "HSE06": 0.258}, {"note": "Its form leaves a lasting rearrangement of the film.", "r²SCAN": 0.297, "LAK": 0.298, "HSE06": 0.299}, {"note": "Its form leaves a lasting rearrangement of the film.", "r²SCAN": 0.199, "LAK": 0.197, "HSE06": 0.199}, {"note": "Its form leaves a lasting rearrangement of the film.", "r²SCAN": 0.262, "LAK": 0.262, "HSE06": 0.264}, {"r²SCAN": 0.21, "LAK": 0.208, "HSE06": 0.211}, {"r²SCAN": 0.265, "LAK": 0.264, "HSE06": 0.266}, {"r²SCAN": 0.256, "LAK": 0.256, "HSE06": 0.257}, {"r²SCAN": 0.162, "LAK": 0.158, "HSE06": 0.162}, {"r²SCAN": 0.055, "LAK": 0.047, "HSE06": 0.053}, {"note": "Its form leaves a lasting rearrangement of the film.", "r²SCAN": 0.261, "LAK": 0.261, "HSE06": 0.263}, {"r²SCAN": 0.202, "LAK": 0.2, "HSE06": 0.203}]}, {"quantity": "the size of ²H's C_Q at a hydroxyl's H at charge −1 (with two electrons trapped on metals), in MHz", "methods_and_checks": ["Plane-wave PAW DFT in VASP 6.6.1, with the potentials In_d, Ga_d_GW, Zn, O and H, at 450 eV, in a periodic amorphous cell of about 72 metal atoms, made self-consistent at the one k-point (¼, ¼, ¼). Each run begins with a rough one in PBEsol, which in a charged cell gives a BRMIX warning, as it starts from neutral atoms. Every run is a single point at a structure that r²SCAN relaxed in our DFT code, in a cell that a learned potential had quenched. A defect's structure is a minimum from a search about one site. It needn't be the lowest there, nor its charge the stable one. The cell has one defect for about 100 O, and a uniform background cancels any charge. Its O are matched to the perfect film's by the least movement, which also names any vacant site, and a distance from the defect is from the nearest of that site and its H. r²SCAN and LAK are meta-GGAs, and HSE06 is a screened hybrid. A quadrupole coupling, as NMR sees it, is C_Q = eQV_zz/h, where V_zz is the largest principal value in size of the electric field gradient at the nucleus, with the atoms at rest and no spin. η is that tensor's asymmetry, from 0 to 1, and near 1 the sign of C_Q means little. Q is 2.85783 for ²H, −25.58 for ¹⁷O, 772 for ¹¹⁵In, 107 for ⁷¹Ga and 122 for ⁶⁷Zn, in mb (Pyykkö, Mol. Phys. 116, 1328, 2018), the last good to 8%. The cores are frozen, so their polarisation is left out. The atoms described are any H, any hydroxyl's O, the nearest metal to any H on metal and, where electrons are trapped, the nearby metal or pair of metals whose spheres gain most s electrons in r²SCAN. Beside an H, those must also match the metals that hold the electrons in our DFT code. If that leaves no O or no metal, the most changed one is added, which is that within 4 Å whose 1s level the defect moves most, up or down. In, Ga and Zn count as bonded to O within 2.65, 2.35 and 2.5 Å, and to H within 2.45, 2.2 and 2.25, and H to O within 1.3. Against PySCF's r²SCAN with all electrons in 11 small molecules, the gradients at In, Ga and Zn were on average 10 to 12% too small with the usual potentials, and 2 to 4% with semicore ones, which free the next s and p shells. With either they were about 4% too small at O, and 3% too large at H. In four cells of amorphous InGaZnO₄, semicore potentials raised In's by 10%, Ga's by 9% and Zn's by 4%. No value here is corrected for that. In five defects' cells with the usual potentials, a cutoff of 600 eV or four k-points moved an element's in r²SCAN by under 1% on average. No larger cell was tried, and no second code has repeated a film. Against seven measured couplings of Zn, Ga and O in crystalline oxides and hydroxides, r²SCAN's median miss was 20%, which misses our bar of 15%, LAK's 20% and HSE06's 18%. r²SCAN's were 20 to 26% too small at three Ga, 43% at the one Zn, and up to 17% too large at three O. With semicore potentials, which we tried afterwards, its median miss was 18%. We found none at In or H, or in a film."], "members": [{"note": "Its form leaves a lasting rearrangement of the film. Its form is of a sort that in HSE06 is almost never as stable as charge +1, except in Ga-rich films with no In.", "r²SCAN": 0.226, "LAK": 0.224, "HSE06": 0.227}, {"note": "Its form is shallow in r²SCAN, and may ionise in a larger cell. Its form leaves a lasting rearrangement of the film. Its form is of a sort that in HSE06 is almost never as stable as charge +1, except in Ga-rich films with no In.", "r²SCAN": 0.186, "LAK": 0.183, "HSE06": 0.187}, {"note": "Its form is of a sort that in HSE06 is almost never as stable as charge +1, except in Ga-rich films with no In.", "r²SCAN": 0.254, "LAK": 0.253, "HSE06": 0.255}, {"note": "Its form is of a sort that in HSE06 is almost never as stable as charge +1, except in Ga-rich films with no In.", "r²SCAN": 0.25, "LAK": 0.249, "HSE06": 0.252}, {"note": "Its form is of a sort that in HSE06 is almost never as stable as charge +1, except in Ga-rich films with no In."}, {"note": "Its form leaves a lasting rearrangement of the film. Its form is of a sort that in HSE06 is almost never as stable as charge +1, except in Ga-rich films with no In. Its form relaxes to another structure in HSE06.", "r²SCAN": 0.254, "LAK": 0.254, "HSE06": 0.255}, {"note": "Its form is shallow in r²SCAN, and may ionise in a larger cell. Its form leaves a lasting rearrangement of the film. Its form is of a sort that in HSE06 is almost never as stable as charge +1, except in Ga-rich films with no In.", "r²SCAN": 0.177, "LAK": 0.173, "HSE06": 0.177}, {"note": "Its form leaves a lasting rearrangement of the film. Its form is of a sort that in HSE06 is almost never as stable as charge +1, except in Ga-rich films with no In.", "r²SCAN": 0.247, "LAK": 0.246, "HSE06": 0.25}, {"note": "Its form leaves a lasting rearrangement of the film. Its form is of a sort that in HSE06 is almost never as stable as charge +1, except in Ga-rich films with no In."}, {"note": "Its form is shallow in r²SCAN, and may ionise in a larger cell. Its form leaves a lasting rearrangement of the film. Its form is of a sort that in HSE06 is almost never as stable as charge +1, except in Ga-rich films with no In.", "r²SCAN": 0.24, "LAK": 0.239, "HSE06": 0.241}, {"note": "Its form is shallow in r²SCAN, and may ionise in a larger cell. Its form is of a sort that in HSE06 is almost never as stable as charge +1, except in Ga-rich films with no In.", "r²SCAN": 0.213, "LAK": 0.211, "HSE06": 0.213}, {"note": "Its form leaves a lasting rearrangement of the film. Its form lies over another that a wider search found at its site. Its form is of a sort that in HSE06 is almost never as stable as charge +1, except in Ga-rich films with no In.", "r²SCAN": 0.17, "LAK": 0.167, "HSE06": 0.17}, {"note": "Its form leaves a lasting rearrangement of the film. Its form lies over another that a wider search found at its site. Its form is of a sort that in HSE06 is almost never as stable as charge +1, except in Ga-rich films with no In.", "r²SCAN": 0.228, "LAK": 0.227, "HSE06": 0.23}, {"note": "Its form leaves a lasting rearrangement of the film. Its form is of a sort that in HSE06 is almost never as stable as charge +1, except in Ga-rich films with no In. Its form relaxes to another structure in HSE06.", "r²SCAN": 0.266, "LAK": 0.265, "HSE06": 0.267}, {"note": "Its form leaves a lasting rearrangement of the film. Its form is of a sort that in HSE06 is almost never as stable as charge +1, except in Ga-rich films with no In.", "r²SCAN": 0.207, "LAK": 0.205, "HSE06": 0.208}, {"note": "Its form is shallow in r²SCAN, and may ionise in a larger cell. Its form leaves a lasting rearrangement of the film. Its form is of a sort that in HSE06 is almost never as stable as charge +1, except in Ga-rich films with no In.", "r²SCAN": 0.266, "LAK": 0.266, "HSE06": 0.268}, {"note": "Its form leaves a lasting rearrangement of the film. Its form is of a sort that in HSE06 is almost never as stable as charge +1, except in Ga-rich films with no In.", "r²SCAN": 0.29, "LAK": 0.29, "HSE06": 0.292}, {"note": "Its form is shallow in r²SCAN, and may ionise in a larger cell. Its form leaves a lasting rearrangement of the film. Its form lies over another that a wider search found at its site. Its form is of a sort that in HSE06 is almost never as stable as charge +1, except in Ga-rich films with no In.", "r²SCAN": 0.233, "LAK": 0.232, "HSE06": 0.235}, {"note": "Its form is shallow in r²SCAN, and may ionise in a larger cell. Its form leaves a lasting rearrangement of the film. Its form is of a sort that in HSE06 is almost never as stable as charge +1, except in Ga-rich films with no In.", "r²SCAN": 0.146, "LAK": 0.14, "HSE06": 0.146}, {"note": "Its form leaves a lasting rearrangement of the film. Its form is of a sort that in HSE06 is almost never as stable as charge +1, except in Ga-rich films with no In.", "r²SCAN": 0.171, "LAK": 0.168, "HSE06": 0.171}, {"note": "Its form leaves a lasting rearrangement of the film. Its form is of a sort that in HSE06 is almost never as stable as charge +1, except in Ga-rich films with no In.", "r²SCAN": 0.182, "LAK": 0.178, "HSE06": 0.182}, {"note": "Its form is of a sort that in HSE06 is almost never as stable as charge +1, except in Ga-rich films with no In.", "r²SCAN": 0.271, "LAK": 0.271, "HSE06": 0.272}, {"note": "Its form is of a sort that in HSE06 is almost never as stable as charge +1, except in Ga-rich films with no In.", "r²SCAN": 0.155, "LAK": 0.151}, {"note": "Its form is of a sort that in HSE06 is almost never as stable as charge +1, except in Ga-rich films with no In.", "r²SCAN": 0.261, "LAK": 0.261, "HSE06": 0.263}, {"note": "Its form leaves a lasting rearrangement of the film. Its form is of a sort that in HSE06 is almost never as stable as charge +1, except in Ga-rich films with no In.", "r²SCAN": 0.193, "LAK": 0.189, "HSE06": 0.193}, {"note": "Its form is shallow in r²SCAN, and may ionise in a larger cell. Its form is of a sort that in HSE06 is almost never as stable as charge +1, except in Ga-rich films with no In.", "r²SCAN": 0.24, "LAK": 0.237, "HSE06": 0.24}, {"note": "Its form leaves a lasting rearrangement of the film. Its form is of a sort that in HSE06 is almost never as stable as charge +1, except in Ga-rich films with no In.", "r²SCAN": 0.29, "LAK": 0.291, "HSE06": 0.293}, {"note": "Its form leaves a lasting rearrangement of the film. Its form is of a sort that in HSE06 is almost never as stable as charge +1, except in Ga-rich films with no In.", "r²SCAN": 0.229, "LAK": 0.228, "HSE06": 0.231}, {"note": "Its form is shallow in r²SCAN, and may ionise in a larger cell. Its form leaves a lasting rearrangement of the film. Its form is of a sort that in HSE06 is almost never as stable as charge +1, except in Ga-rich films with no In.", "r²SCAN": 0.28, "LAK": 0.28, "HSE06": 0.282}, {"note": "Its form leaves a lasting rearrangement of the film. Its form lies over another that a wider search found at its site. Its form is of a sort that in HSE06 is almost never as stable as charge +1, except in Ga-rich films with no In.", "r²SCAN": 0.18, "LAK": 0.177, "HSE06": 0.181}, {"note": "Its form leaves a lasting rearrangement of the film. Its form is of a sort that in HSE06 is almost never as stable as charge +1, except in Ga-rich films with no In.", "r²SCAN": 0.274, "LAK": 0.274}, {"note": "Its form is shallow in r²SCAN, and may ionise in a larger cell. Its form is of a sort that in HSE06 is almost never as stable as charge +1, except in Ga-rich films with no In."}]}, {"quantity": "the size of ¹¹⁵In's C_Q at a metal with a share of the trapped electrons at charge −1 (with two electrons trapped on metals), in MHz", "methods_and_checks": ["Plane-wave PAW DFT in VASP 6.6.1, with the potentials In_d, Ga_d_GW, Zn, O and H, at 450 eV, in a periodic amorphous cell of about 72 metal atoms, made self-consistent at the one k-point (¼, ¼, ¼). Each run begins with a rough one in PBEsol, which in a charged cell gives a BRMIX warning, as it starts from neutral atoms. Every run is a single point at a structure that r²SCAN relaxed in our DFT code, in a cell that a learned potential had quenched. A defect's structure is a minimum from a search about one site. It needn't be the lowest there, nor its charge the stable one. The cell has one defect for about 100 O, and a uniform background cancels any charge. Its O are matched to the perfect film's by the least movement, which also names any vacant site, and a distance from the defect is from the nearest of that site and its H. r²SCAN and LAK are meta-GGAs, and HSE06 is a screened hybrid. A quadrupole coupling, as NMR sees it, is C_Q = eQV_zz/h, where V_zz is the largest principal value in size of the electric field gradient at the nucleus, with the atoms at rest and no spin. η is that tensor's asymmetry, from 0 to 1, and near 1 the sign of C_Q means little. Q is 2.85783 for ²H, −25.58 for ¹⁷O, 772 for ¹¹⁵In, 107 for ⁷¹Ga and 122 for ⁶⁷Zn, in mb (Pyykkö, Mol. Phys. 116, 1328, 2018), the last good to 8%. The cores are frozen, so their polarisation is left out. The atoms described are any H, any hydroxyl's O, the nearest metal to any H on metal and, where electrons are trapped, the nearby metal or pair of metals whose spheres gain most s electrons in r²SCAN. Beside an H, those must also match the metals that hold the electrons in our DFT code. If that leaves no O or no metal, the most changed one is added, which is that within 4 Å whose 1s level the defect moves most, up or down. In, Ga and Zn count as bonded to O within 2.65, 2.35 and 2.5 Å, and to H within 2.45, 2.2 and 2.25, and H to O within 1.3. Against PySCF's r²SCAN with all electrons in 11 small molecules, the gradients at In, Ga and Zn were on average 10 to 12% too small with the usual potentials, and 2 to 4% with semicore ones, which free the next s and p shells. With either they were about 4% too small at O, and 3% too large at H. In four cells of amorphous InGaZnO₄, semicore potentials raised In's by 10%, Ga's by 9% and Zn's by 4%. No value here is corrected for that. In five defects' cells with the usual potentials, a cutoff of 600 eV or four k-points moved an element's in r²SCAN by under 1% on average. No larger cell was tried, and no second code has repeated a film. Against seven measured couplings of Zn, Ga and O in crystalline oxides and hydroxides, r²SCAN's median miss was 20%, which misses our bar of 15%, LAK's 20% and HSE06's 18%. r²SCAN's were 20 to 26% too small at three Ga, 43% at the one Zn, and up to 17% too large at three O. With semicore potentials, which we tried afterwards, its median miss was 18%. We found none at In or H, or in a film."], "members": [{"member": "cell 1, site 124, In 5 (3 O)", "note": "Its form leaves a lasting rearrangement of the film. Its form is of a sort that in HSE06 is almost never as stable as charge +1, except in Ga-rich films with no In.", "r²SCAN": 413.0, "LAK": 423.0, "HSE06": 436.0}, {"member": "cell 1, site 140, In 24 (5 O)", "note": "Its form is shallow in r²SCAN, and may ionise in a larger cell. Its form leaves a lasting rearrangement of the film. Its form is of a sort that in HSE06 is almost never as stable as charge +1, except in Ga-rich films with no In.", "r²SCAN": 298.0, "LAK": 311.0}, {"member": "cell 1, site 163, In 2 (6 O)", "note": "Its form is of a sort that in HSE06 is almost never as stable as charge +1, except in Ga-rich films with no In.", "r²SCAN": 319.0, "LAK": 335.0, "HSE06": 338.0}, {"member": "cell 1, site 163, In 21 (4 O)", "note": "Its form is of a sort that in HSE06 is almost never as stable as charge +1, except in Ga-rich films with no In.", "r²SCAN": 164.0, "LAK": 166.0, "HSE06": 171.0}, {"member": "cell 1, site 78, In 0 (5 O)", "note": "Its form is of a sort that in HSE06 is almost never as stable as charge +1, except in Ga-rich films with no In.", "r²SCAN": 265.0, "LAK": 276.0, "HSE06": 283.0}, {"member": "cell 1, site 78, In 6 (4 O)", "note": "Its form is of a sort that in HSE06 is almost never as stable as charge +1, except in Ga-rich films with no In.", "r²SCAN": 302.0, "LAK": 307.0, "HSE06": 319.0}, {"note": "Its form is of a sort that in HSE06 is almost never as stable as charge +1, except in Ga-rich films with no In."}, {"note": "Its form is of a sort that in HSE06 is almost never as stable as charge +1, except in Ga-rich films with no In."}, {"member": "cell 2, site 105, In 24 (4 O)", "note": "Its form leaves a lasting rearrangement of the film. Its form is of a sort that in HSE06 is almost never as stable as charge +1, except in Ga-rich films with no In. Its form relaxes to another structure in HSE06.", "r²SCAN": 285.0, "LAK": 284.0, "HSE06": 293.0}, {"member": "cell 2, site 133, In 2 (4 O)", "note": "Its form is shallow in r²SCAN, and may ionise in a larger cell. Its form leaves a lasting rearrangement of the film. Its form is of a sort that in HSE06 is almost never as stable as charge +1, except in Ga-rich films with no In.", "r²SCAN": 280.0, "LAK": 287.0, "HSE06": 297.0}, {"member": "cell 2, site 133, In 26 (5 O)", "note": "Its form is shallow in r²SCAN, and may ionise in a larger cell. Its form leaves a lasting rearrangement of the film. Its form is of a sort that in HSE06 is almost never as stable as charge +1, except in Ga-rich films with no In.", "r²SCAN": 231.0, "LAK": 225.0, "HSE06": 241.0}, {"member": "cell 2, site 170, In 22 (4 O)", "note": "Its form leaves a lasting rearrangement of the film. Its form is of a sort that in HSE06 is almost never as stable as charge +1, except in Ga-rich films with no In.", "r²SCAN": 340.0, "LAK": 345.0, "HSE06": 355.0}, {"member": "cell 2, site 170, In 5 (5 O)", "note": "Its form leaves a lasting rearrangement of the film. Its form is of a sort that in HSE06 is almost never as stable as charge +1, except in Ga-rich films with no In.", "r²SCAN": 289.0, "LAK": 303.0, "HSE06": 307.0}, {"member": "cell 3, site 133, In 17 (4 O)", "note": "Its form is shallow in r²SCAN, and may ionise in a larger cell. Its form leaves a lasting rearrangement of the film. Its form is of a sort that in HSE06 is almost never as stable as charge +1, except in Ga-rich films with no In.", "LAK": 340.0, "HSE06": 350.0}, {"member": "cell 3, site 133, In 22 (5 O)", "note": "Its form is shallow in r²SCAN, and may ionise in a larger cell. Its form leaves a lasting rearrangement of the film. Its form is of a sort that in HSE06 is almost never as stable as charge +1, except in Ga-rich films with no In.", "r²SCAN": 221.0, "LAK": 226.0, "HSE06": 235.0}, {"member": "cell 3, site 149, In 31 (4 O)", "note": "Its form is shallow in r²SCAN, and may ionise in a larger cell. Its form is of a sort that in HSE06 is almost never as stable as charge +1, except in Ga-rich films with no In.", "r²SCAN": 375.0, "LAK": 385.0, "HSE06": 405.0}, {"member": "cell 3, site 88, In 10 (3 O)", "note": "Its form leaves a lasting rearrangement of the film. Its form lies over another that a wider search found at its site. Its form is of a sort that in HSE06 is almost never as stable as charge +1, except in Ga-rich films with no In.", "r²SCAN": 312.0, "LAK": 318.0, "HSE06": 334.0}, {"member": "cell 4, site 108, In 2 (3 O)", "note": "Its form leaves a lasting rearrangement of the film. Its form lies over another that a wider search found at its site. Its form is of a sort that in HSE06 is almost never as stable as charge +1, except in Ga-rich films with no In.", "r²SCAN": 415.0, "LAK": 423.0, "HSE06": 440.0}, {"member": "cell 4, site 131, In 23 (3 O)", "note": "Its form leaves a lasting rearrangement of the film. Its form is of a sort that in HSE06 is almost never as stable as charge +1, except in Ga-rich films with no In. Its form relaxes to another structure in HSE06.", "r²SCAN": 335.0, "LAK": 347.0}, {"member": "cell 4, site 131, In 27 (5 O)", "note": "Its form leaves a lasting rearrangement of the film. Its form is of a sort that in HSE06 is almost never as stable as charge +1, except in Ga-rich films with no In. Its form relaxes to another structure in HSE06.", "r²SCAN": 155.0, "LAK": 158.0}, {"member": "cell 4, site 163, In 23 (3 O)", "note": "Its form leaves a lasting rearrangement of the film. Its form is of a sort that in HSE06 is almost never as stable as charge +1, except in Ga-rich films with no In.", "r²SCAN": 437.0, "LAK": 449.0, "HSE06": 466.0}, {"member": "cell 4, site 91, In 30 (5 O)", "note": "Its form is shallow in r²SCAN, and may ionise in a larger cell. Its form leaves a lasting rearrangement of the film. Its form is of a sort that in HSE06 is almost never as stable as charge +1, except in Ga-rich films with no In.", "r²SCAN": 344.0, "LAK": 360.0, "HSE06": 367.0}, {"member": "cell 4, site 91, In 4 (5 O)", "note": "Its form is shallow in r²SCAN, and may ionise in a larger cell. Its form leaves a lasting rearrangement of the film. Its form is of a sort that in HSE06 is almost never as stable as charge +1, except in Ga-rich films with no In.", "r²SCAN": 242.0, "HSE06": 256.0}, {"member": "cell 5, site 122, In 15 (4 O)", "note": "Its form leaves a lasting rearrangement of the film. Its form is of a sort that in HSE06 is almost never as stable as charge +1, except in Ga-rich films with no In.", "r²SCAN": 231.0, "LAK": 243.0, "HSE06": 244.0}, {"member": "cell 5, site 122, In 25 (4 O)", "note": "Its form leaves a lasting rearrangement of the film. Its form is of a sort that in HSE06 is almost never as stable as charge +1, except in Ga-rich films with no In.", "r²SCAN": 358.0, "LAK": 364.0, "HSE06": 375.0}, {"member": "cell 5, site 125, In 9 (4 O)", "note": "Its form is shallow in r²SCAN, and may ionise in a larger cell. Its form leaves a lasting rearrangement of the film. Its form lies over another that a wider search found at its site. Its form is of a sort that in HSE06 is almost never as stable as charge +1, except in Ga-rich films with no In.", "r²SCAN": 252.0, "LAK": 271.0, "HSE06": 273.0}, {"member": "cell 5, site 135, In 30 (4 O)", "note": "Its form is shallow in r²SCAN, and may ionise in a larger cell. Its form leaves a lasting rearrangement of the film. Its form is of a sort that in HSE06 is almost never as stable as charge +1, except in Ga-rich films with no In.", "r²SCAN": 259.0, "LAK": 271.0, "HSE06": 277.0}, {"member": "cell 5, site 135, In 9 (5 O)", "note": "Its form is shallow in r²SCAN, and may ionise in a larger cell. Its form leaves a lasting rearrangement of the film. Its form is of a sort that in HSE06 is almost never as stable as charge +1, except in Ga-rich films with no In.", "r²SCAN": 250.0, "LAK": 267.0, "HSE06": 268.0}, {"member": "cell 5, site 99, In 22 (4 O)", "note": "Its form leaves a lasting rearrangement of the film. Its form is of a sort that in HSE06 is almost never as stable as charge +1, except in Ga-rich films with no In.", "r²SCAN": 337.0, "LAK": 339.0, "HSE06": 356.0}, {"member": "cell 6, site 109, In 16 (4 O)", "note": "Its form leaves a lasting rearrangement of the film. Its form is of a sort that in HSE06 is almost never as stable as charge +1, except in Ga-rich films with no In.", "r²SCAN": 173.0, "LAK": 187.0, "HSE06": 185.0}, {"member": "cell 6, site 109, In 18 (4 O)", "note": "Its form leaves a lasting rearrangement of the film. Its form is of a sort that in HSE06 is almost never as stable as charge +1, except in Ga-rich films with no In.", "r²SCAN": 198.0, "LAK": 208.0, "HSE06": 210.0}, {"member": "cell 6, site 122, In 2 (4 O)", "note": "Its form is of a sort that in HSE06 is almost never as stable as charge +1, except in Ga-rich films with no In.", "r²SCAN": 327.0, "LAK": 336.0, "HSE06": 347.0}, {"member": "cell 6, site 76, In 26 (4 O)", "note": "Its form is of a sort that in HSE06 is almost never as stable as charge +1, except in Ga-rich films with no In.", "r²SCAN": 474.0, "LAK": 485.0, "HSE06": 502.0}, {"member": "cell 6, site 76, In 4 (3 O)", "note": "Its form is of a sort that in HSE06 is almost never as stable as charge +1, except in Ga-rich films with no In.", "r²SCAN": 327.0, "LAK": 330.0, "HSE06": 344.0}, {"member": "cell 6, site 79, In 34 (4 O)", "note": "Its form is of a sort that in HSE06 is almost never as stable as charge +1, except in Ga-rich films with no In.", "r²SCAN": 135.0, "LAK": 138.0, "HSE06": 144.0}, {"member": "cell 6, site 79, In 8 (4 O)", "note": "Its form is of a sort that in HSE06 is almost never as stable as charge +1, except in Ga-rich films with no In.", "r²SCAN": 249.0, "LAK": 263.0, "HSE06": 268.0}, {"member": "cell 7, site 116, In 0 (3 O)", "note": "Its form leaves a lasting rearrangement of the film. Its form is of a sort that in HSE06 is almost never as stable as charge +1, except in Ga-rich films with no In.", "r²SCAN": 410.0, "LAK": 413.0, "HSE06": 431.0}, {"member": "cell 7, site 116, In 26 (5 O)", "note": "Its form leaves a lasting rearrangement of the film. Its form is of a sort that in HSE06 is almost never as stable as charge +1, except in Ga-rich films with no In.", "r²SCAN": 342.0, "LAK": 353.0, "HSE06": 364.0}, {"member": "cell 7, site 133, In 1 (3 O)", "note": "Its form is shallow in r²SCAN, and may ionise in a larger cell. Its form is of a sort that in HSE06 is almost never as stable as charge +1, except in Ga-rich films with no In.", "r²SCAN": 299.0, "LAK": 308.0, "HSE06": 316.0}, {"member": "cell 7, site 74, In 21 (5 O)", "note": "Its form leaves a lasting rearrangement of the film. Its form is of a sort that in HSE06 is almost never as stable as charge +1, except in Ga-rich films with no In.", "r²SCAN": 301.0, "LAK": 306.0, "HSE06": 321.0}, {"member": "cell 7, site 74, In 6 (4 O)", "note": "Its form leaves a lasting rearrangement of the film. Its form is of a sort that in HSE06 is almost never as stable as charge +1, except in Ga-rich films with no In.", "r²SCAN": 450.0, "LAK": 458.0, "HSE06": 474.0}, {"member": "cell 7, site 87, In 10 (4 O)", "note": "Its form leaves a lasting rearrangement of the film. Its form is of a sort that in HSE06 is almost never as stable as charge +1, except in Ga-rich films with no In.", "r²SCAN": 230.0, "LAK": 239.0, "HSE06": 244.0}, {"member": "cell 8, site 169, In 19 (4 O)", "note": "Its form leaves a lasting rearrangement of the film. Its form lies over another that a wider search found at its site. Its form is of a sort that in HSE06 is almost never as stable as charge +1, except in Ga-rich films with no In.", "r²SCAN": 321.0, "LAK": 331.0, "HSE06": 344.0}, {"member": "cell 8, site 169, In 34 (4 O)", "note": "Its form leaves a lasting rearrangement of the film. Its form lies over another that a wider search found at its site. Its form is of a sort that in HSE06 is almost never as stable as charge +1, except in Ga-rich films with no In.", "r²SCAN": 270.0, "LAK": 285.0, "HSE06": 292.0}, {"member": "cell 8, site 73, In 27 (4 O)", "note": "Its form leaves a lasting rearrangement of the film. Its form is of a sort that in HSE06 is almost never as stable as charge +1, except in Ga-rich films with no In.", "r²SCAN": 184.0, "LAK": 187.0, "HSE06": 193.0}, {"member": "cell 8, site 73, In 35 (4 O)", "note": "Its form leaves a lasting rearrangement of the film. Its form is of a sort that in HSE06 is almost never as stable as charge +1, except in Ga-rich films with no In.", "r²SCAN": 136.0, "LAK": 154.0, "HSE06": 149.0}, {"member": "cell 8, site 88, In 22 (2 O)", "note": "Its form is shallow in r²SCAN, and may ionise in a larger cell. Its form is of a sort that in HSE06 is almost never as stable as charge +1, except in Ga-rich films with no In."}]}, {"quantity": "the size of ¹⁷O's C_Q at a hydroxyl's O at charge −1 (with two electrons trapped on metals), in MHz", "methods_and_checks": ["Plane-wave PAW DFT in VASP 6.6.1, with the potentials In_d, Ga_d_GW, Zn, O and H, at 450 eV, in a periodic amorphous cell of about 72 metal atoms, made self-consistent at the one k-point (¼, ¼, ¼). Each run begins with a rough one in PBEsol, which in a charged cell gives a BRMIX warning, as it starts from neutral atoms. Every run is a single point at a structure that r²SCAN relaxed in our DFT code, in a cell that a learned potential had quenched. A defect's structure is a minimum from a search about one site. It needn't be the lowest there, nor its charge the stable one. The cell has one defect for about 100 O, and a uniform background cancels any charge. Its O are matched to the perfect film's by the least movement, which also names any vacant site, and a distance from the defect is from the nearest of that site and its H. r²SCAN and LAK are meta-GGAs, and HSE06 is a screened hybrid. A quadrupole coupling, as NMR sees it, is C_Q = eQV_zz/h, where V_zz is the largest principal value in size of the electric field gradient at the nucleus, with the atoms at rest and no spin. η is that tensor's asymmetry, from 0 to 1, and near 1 the sign of C_Q means little. Q is 2.85783 for ²H, −25.58 for ¹⁷O, 772 for ¹¹⁵In, 107 for ⁷¹Ga and 122 for ⁶⁷Zn, in mb (Pyykkö, Mol. Phys. 116, 1328, 2018), the last good to 8%. The cores are frozen, so their polarisation is left out. The atoms described are any H, any hydroxyl's O, the nearest metal to any H on metal and, where electrons are trapped, the nearby metal or pair of metals whose spheres gain most s electrons in r²SCAN. Beside an H, those must also match the metals that hold the electrons in our DFT code. If that leaves no O or no metal, the most changed one is added, which is that within 4 Å whose 1s level the defect moves most, up or down. In, Ga and Zn count as bonded to O within 2.65, 2.35 and 2.5 Å, and to H within 2.45, 2.2 and 2.25, and H to O within 1.3. Against PySCF's r²SCAN with all electrons in 11 small molecules, the gradients at In, Ga and Zn were on average 10 to 12% too small with the usual potentials, and 2 to 4% with semicore ones, which free the next s and p shells. With either they were about 4% too small at O, and 3% too large at H. In four cells of amorphous InGaZnO₄, semicore potentials raised In's by 10%, Ga's by 9% and Zn's by 4%. No value here is corrected for that. In five defects' cells with the usual potentials, a cutoff of 600 eV or four k-points moved an element's in r²SCAN by under 1% on average. No larger cell was tried, and no second code has repeated a film. Against seven measured couplings of Zn, Ga and O in crystalline oxides and hydroxides, r²SCAN's median miss was 20%, which misses our bar of 15%, LAK's 20% and HSE06's 18%. r²SCAN's were 20 to 26% too small at three Ga, 43% at the one Zn, and up to 17% too large at three O. With semicore potentials, which we tried afterwards, its median miss was 18%. We found none at In or H, or in a film."], "members": [{"member": "cell 1, site 124, O 147 (InGa2)", "note": "Its form leaves a lasting rearrangement of the film. Its form is of a sort that in HSE06 is almost never as stable as charge +1, except in Ga-rich films with no In.", "r²SCAN": 4.98, "LAK": 5.27, "HSE06": 4.98}, {"member": "cell 1, site 140, O 140 (InGa2)", "note": "Its form is shallow in r²SCAN, and may ionise in a larger cell. Its form leaves a lasting rearrangement of the film. Its form is of a sort that in HSE06 is almost never as stable as charge +1, except in Ga-rich films with no In.", "r²SCAN": 4.0, "LAK": 4.36, "HSE06": 4.05}, {"member": "cell 1, site 163, O 75 (In3)", "note": "Its form is of a sort that in HSE06 is almost never as stable as charge +1, except in Ga-rich films with no In.", "r²SCAN": 5.26, "LAK": 5.58, "HSE06": 5.27}, {"member": "cell 1, site 78, O 78 (InGa)", "note": "Its form is of a sort that in HSE06 is almost never as stable as charge +1, except in Ga-rich films with no In.", "r²SCAN": 5.09, "LAK": 5.39, "HSE06": 5.12}, {"note": "Its form is of a sort that in HSE06 is almost never as stable as charge +1, except in Ga-rich films with no In."}, {"note": "Its form leaves a lasting rearrangement of the film. Its form is of a sort that in HSE06 is almost never as stable as charge +1, except in Ga-rich films with no In. Its form relaxes to another structure in HSE06.", "r²SCAN": 5.02, "LAK": 5.31, "HSE06": 5.02}, {"member": "cell 2, site 133, O 135 (Ga2)", "note": "Its form is shallow in r²SCAN, and may ionise in a larger cell. Its form leaves a lasting rearrangement of the film. Its form is of a sort that in HSE06 is almost never as stable as charge +1, except in Ga-rich films with no In.", "r²SCAN": 5.17, "LAK": 5.06, "HSE06": 5.3}, {"member": "cell 2, site 170, O 83 (In3)", "note": "Its form leaves a lasting rearrangement of the film. Its form is of a sort that in HSE06 is almost never as stable as charge +1, except in Ga-rich films with no In.", "r²SCAN": 5.28, "LAK": 5.67, "HSE06": 5.21}, {"note": "Its form leaves a lasting rearrangement of the film. Its form is of a sort that in HSE06 is almost never as stable as charge +1, except in Ga-rich films with no In."}, {"member": "cell 3, site 133, O 155 (In2Ga)", "note": "Its form is shallow in r²SCAN, and may ionise in a larger cell. Its form leaves a lasting rearrangement of the film. Its form is of a sort that in HSE06 is almost never as stable as charge +1, except in Ga-rich films with no In.", "r²SCAN": 4.95, "LAK": 5.17, "HSE06": 5.06}, {"member": "cell 3, site 149, O 107 (In2)", "note": "Its form is shallow in r²SCAN, and may ionise in a larger cell. Its form is of a sort that in HSE06 is almost never as stable as charge +1, except in Ga-rich films with no In.", "r²SCAN": 4.22, "LAK": 4.42, "HSE06": 4.34}, {"member": "cell 3, site 88, O 75 (In3Ga)", "note": "Its form leaves a lasting rearrangement of the film. Its form lies over another that a wider search found at its site. Its form is of a sort that in HSE06 is almost never as stable as charge +1, except in Ga-rich films with no In.", "r²SCAN": 4.19, "LAK": 4.49, "HSE06": 4.14}, {"member": "cell 4, site 108, O 142 (InGa2)", "note": "Its form leaves a lasting rearrangement of the film. Its form lies over another that a wider search found at its site. Its form is of a sort that in HSE06 is almost never as stable as charge +1, except in Ga-rich films with no In.", "r²SCAN": 4.97, "LAK": 5.23, "HSE06": 5.01}, {"member": "cell 4, site 131, O 151 (In3)", "note": "Its form leaves a lasting rearrangement of the film. Its form is of a sort that in HSE06 is almost never as stable as charge +1, except in Ga-rich films with no In. Its form relaxes to another structure in HSE06.", "r²SCAN": 5.7, "LAK": 5.97, "HSE06": 5.68}, {"member": "cell 4, site 163, O 99 (InGa)", "note": "Its form leaves a lasting rearrangement of the film. Its form is of a sort that in HSE06 is almost never as stable as charge +1, except in Ga-rich films with no In.", "r²SCAN": 6.9, "LAK": 6.54, "HSE06": 7.09}, {"member": "cell 4, site 91, O 157 (In3)", "note": "Its form is shallow in r²SCAN, and may ionise in a larger cell. Its form leaves a lasting rearrangement of the film. Its form is of a sort that in HSE06 is almost never as stable as charge +1, except in Ga-rich films with no In.", "r²SCAN": 5.55, "LAK": 6.0, "HSE06": 5.49}, {"member": "cell 5, site 122, O 76 (In3)", "note": "Its form leaves a lasting rearrangement of the film. Its form is of a sort that in HSE06 is almost never as stable as charge +1, except in Ga-rich films with no In.", "r²SCAN": 5.99, "LAK": 6.38, "HSE06": 5.89}, {"member": "cell 5, site 125, O 149 (In2)", "note": "Its form is shallow in r²SCAN, and may ionise in a larger cell. Its form leaves a lasting rearrangement of the film. Its form lies over another that a wider search found at its site. Its form is of a sort that in HSE06 is almost never as stable as charge +1, except in Ga-rich films with no In.", "r²SCAN": 4.63, "LAK": 4.83, "HSE06": 4.81}, {"member": "cell 5, site 135, O 145 (In3)", "note": "Its form is shallow in r²SCAN, and may ionise in a larger cell. Its form leaves a lasting rearrangement of the film. Its form is of a sort that in HSE06 is almost never as stable as charge +1, except in Ga-rich films with no In.", "r²SCAN": 3.15, "LAK": 3.53, "HSE06": 3.1}, {"member": "cell 5, site 99, O 163 (InGa)", "note": "Its form leaves a lasting rearrangement of the film. Its form is of a sort that in HSE06 is almost never as stable as charge +1, except in Ga-rich films with no In.", "r²SCAN": 5.44, "LAK": 5.28, "HSE06": 5.58}, {"member": "cell 6, site 109, O 158 (InGa)", "note": "Its form leaves a lasting rearrangement of the film. Its form is of a sort that in HSE06 is almost never as stable as charge +1, except in Ga-rich films with no In.", "r²SCAN": 6.82, "LAK": 6.64, "HSE06": 6.96}, {"member": "cell 6, site 122, O 101 (In2Ga)", "note": "Its form is of a sort that in HSE06 is almost never as stable as charge +1, except in Ga-rich films with no In.", "r²SCAN": 5.65, "LAK": 5.96, "HSE06": 5.59}, {"member": "cell 6, site 76, O 155 (Ga2)", "note": "Its form is of a sort that in HSE06 is almost never as stable as charge +1, except in Ga-rich films with no In.", "r²SCAN": 6.8, "LAK": 6.48, "HSE06": 7.01}, {"member": "cell 6, site 79, O 118 (In2Ga)", "note": "Its form is of a sort that in HSE06 is almost never as stable as charge +1, except in Ga-rich films with no In.", "r²SCAN": 6.24, "LAK": 6.54, "HSE06": 6.22}, {"member": "cell 7, site 116, O 96 (In3)", "note": "Its form leaves a lasting rearrangement of the film. Its form is of a sort that in HSE06 is almost never as stable as charge +1, except in Ga-rich films with no In.", "r²SCAN": 3.82, "LAK": 4.15, "HSE06": 3.8}, {"member": "cell 7, site 133, O 178 (Ga2)", "note": "Its form is shallow in r²SCAN, and may ionise in a larger cell. Its form is of a sort that in HSE06 is almost never as stable as charge +1, except in Ga-rich films with no In.", "r²SCAN": 6.25, "LAK": 6.45, "HSE06": 6.12}, {"note": "Its form leaves a lasting rearrangement of the film. Its form is of a sort that in HSE06 is almost never as stable as charge +1, except in Ga-rich films with no In.", "r²SCAN": 6.15, "LAK": 6.52, "HSE06": 6.12}, {"member": "cell 7, site 87, O 87 (In2Ga)", "note": "Its form leaves a lasting rearrangement of the film. Its form is of a sort that in HSE06 is almost never as stable as charge +1, except in Ga-rich films with no In.", "r²SCAN": 5.7, "LAK": 6.07, "HSE06": 5.67}, {"note": "Its form is shallow in r²SCAN, and may ionise in a larger cell. Its form leaves a lasting rearrangement of the film. Its form is of a sort that in HSE06 is almost never as stable as charge +1, except in Ga-rich films with no In.", "r²SCAN": 6.14, "LAK": 6.51, "HSE06": 6.12}, {"member": "cell 8, site 169, O 150 (In2Ga)", "note": "Its form leaves a lasting rearrangement of the film. Its form lies over another that a wider search found at its site. Its form is of a sort that in HSE06 is almost never as stable as charge +1, except in Ga-rich films with no In.", "r²SCAN": 3.96, "LAK": 4.35, "HSE06": 3.94}, {"member": "cell 8, site 73, O 177 (InGa)", "note": "Its form leaves a lasting rearrangement of the film. Its form is of a sort that in HSE06 is almost never as stable as charge +1, except in Ga-rich films with no In.", "r²SCAN": 5.65, "LAK": 5.99, "HSE06": 5.64}, {"member": "cell 8, site 88, O 95 (InGa)", "note": "Its form is shallow in r²SCAN, and may ionise in a larger cell. Its form is of a sort that in HSE06 is almost never as stable as charge +1, except in Ga-rich films with no In."}]}, {"quantity": "the size of ¹⁷O's C_Q at a hydroxyl's O at charge +1, in MHz", "methods_and_checks": ["Plane-wave PAW DFT in VASP 6.6.1, with the potentials In_d, Ga_d_GW, Zn, O and H, at 450 eV, in a periodic amorphous cell of about 72 metal atoms, made self-consistent at the one k-point (¼, ¼, ¼). Each run begins with a rough one in PBEsol, which in a charged cell gives a BRMIX warning, as it starts from neutral atoms. Every run is a single point at a structure that r²SCAN relaxed in our DFT code, in a cell that a learned potential had quenched. A defect's structure is a minimum from a search about one site. It needn't be the lowest there, nor its charge the stable one. The cell has one defect for about 100 O, and a uniform background cancels any charge. Its O are matched to the perfect film's by the least movement, which also names any vacant site, and a distance from the defect is from the nearest of that site and its H. r²SCAN and LAK are meta-GGAs, and HSE06 is a screened hybrid. A quadrupole coupling, as NMR sees it, is C_Q = eQV_zz/h, where V_zz is the largest principal value in size of the electric field gradient at the nucleus, with the atoms at rest and no spin. η is that tensor's asymmetry, from 0 to 1, and near 1 the sign of C_Q means little. Q is 2.85783 for ²H, −25.58 for ¹⁷O, 772 for ¹¹⁵In, 107 for ⁷¹Ga and 122 for ⁶⁷Zn, in mb (Pyykkö, Mol. Phys. 116, 1328, 2018), the last good to 8%. The cores are frozen, so their polarisation is left out. The atoms described are any H, any hydroxyl's O, the nearest metal to any H on metal and, where electrons are trapped, the nearby metal or pair of metals whose spheres gain most s electrons in r²SCAN. Beside an H, those must also match the metals that hold the electrons in our DFT code. If that leaves no O or no metal, the most changed one is added, which is that within 4 Å whose 1s level the defect moves most, up or down. In, Ga and Zn count as bonded to O within 2.65, 2.35 and 2.5 Å, and to H within 2.45, 2.2 and 2.25, and H to O within 1.3. Against PySCF's r²SCAN with all electrons in 11 small molecules, the gradients at In, Ga and Zn were on average 10 to 12% too small with the usual potentials, and 2 to 4% with semicore ones, which free the next s and p shells. With either they were about 4% too small at O, and 3% too large at H. In four cells of amorphous InGaZnO₄, semicore potentials raised In's by 10%, Ga's by 9% and Zn's by 4%. No value here is corrected for that. In five defects' cells with the usual potentials, a cutoff of 600 eV or four k-points moved an element's in r²SCAN by under 1% on average. No larger cell was tried, and no second code has repeated a film. Against seven measured couplings of Zn, Ga and O in crystalline oxides and hydroxides, r²SCAN's median miss was 20%, which misses our bar of 15%, LAK's 20% and HSE06's 18%. r²SCAN's were 20 to 26% too small at three Ga, 43% at the one Zn, and up to 17% too large at three O. With semicore potentials, which we tried afterwards, its median miss was 18%. We found none at In or H, or in a film."], "members": [{"member": "cell 1, site 124, O 165 (InGa)", "r²SCAN": 4.6, "LAK": 4.77, "HSE06": 4.66}, {"member": "cell 1, site 140, O 103 (InGa2)", "note": "Its form lies over another that a wider search found at its site.", "r²SCAN": 5.02, "LAK": 5.24, "HSE06": 5.03}, {"member": "cell 1, site 163, O 75 (In3)", "r²SCAN": 5.2, "LAK": 5.51, "HSE06": 5.18}, {"member": "cell 1, site 78, O 130 (InGa)", "note": "Its form lies over another that a wider search found at its site.", "r²SCAN": 6.34, "LAK": 6.16, "HSE06": 6.49}, {"r²SCAN": 3.45, "LAK": 3.71, "HSE06": 3.46}, {"member": "cell 2, site 105, O 151 (In2Ga)", "r²SCAN": 6.72, "LAK": 6.92, "HSE06": 6.73}, {"member": "cell 2, site 133, O 135 (In2)", "r²SCAN": 4.97, "LAK": 5.15, "HSE06": 5.04}, {"member": "cell 2, site 170, O 134 (In2Ga)", "r²SCAN": 5.57, "LAK": 5.79, "HSE06": 5.59}, {"r²SCAN": 5.99, "LAK": 6.24, "HSE06": 6.06}, {"member": "cell 3, site 133, O 155 (In2)", "r²SCAN": 6.82, "LAK": 6.67, "HSE06": 6.95}, {"member": "cell 3, site 149, O 107 (InGa)", "note": "Its form leaves a lasting rearrangement of the film.", "r²SCAN": 6.0, "LAK": 5.82, "HSE06": 6.15}, {"member": "cell 3, site 88, O 164 (InGa)", "note": "Its form leaves a lasting rearrangement of the film. Its form lies over another that a wider search found at its site.", "r²SCAN": 5.45, "LAK": 5.66, "HSE06": 5.52}, {"member": "cell 4, site 108, O 120 (In2Ga)", "r²SCAN": 6.69, "LAK": 6.98, "HSE06": 6.64}, {"member": "cell 4, site 131, O 151 (In3)", "note": "Its form leaves a lasting rearrangement of the film.", "r²SCAN": 5.3, "LAK": 5.57, "HSE06": 5.31}, {"member": "cell 4, site 163, O 82 (In2)", "r²SCAN": 5.33, "LAK": 5.43, "HSE06": 5.43}, {"member": "cell 4, site 91, O 166 (In3)", "note": "Its form leaves a lasting rearrangement of the film.", "r²SCAN": 5.42, "LAK": 5.72, "HSE06": 5.38}, {"member": "cell 5, site 122, O 86 (In2Ga)", "r²SCAN": 5.35, "LAK": 5.68, "HSE06": 5.32}, {"member": "cell 5, site 125, O 169 (In2Ga)", "r²SCAN": 3.53, "LAK": 3.46, "HSE06": 3.65}, {"member": "cell 5, site 135, O 145 (In3)", "r²SCAN": 3.39, "LAK": 3.81, "HSE06": 3.3}, {"member": "cell 5, site 99, O 150 (InGa2)", "note": "Its form leaves a lasting rearrangement of the film.", "r²SCAN": 6.73, "LAK": 7.04, "HSE06": 6.72}, {"member": "cell 6, site 109, O 89 (In2)", "r²SCAN": 6.29, "LAK": 6.5, "HSE06": 6.32}, {"member": "cell 6, site 122, O 101 (In2Ga)", "r²SCAN": 5.94, "LAK": 6.2, "HSE06": 5.93}, {"member": "cell 6, site 76, O 84 (InGa)", "note": "Its form leaves a lasting rearrangement of the film.", "r²SCAN": 6.88, "LAK": 7.08, "HSE06": 6.89}, {"member": "cell 6, site 79, O 169 (InGa)", "note": "Its form leaves a lasting rearrangement of the film.", "r²SCAN": 6.23, "LAK": 6.03, "HSE06": 6.41}, {"member": "cell 7, site 116, O 168 (InGa)", "note": "Its form leaves a lasting rearrangement of the film.", "r²SCAN": 4.92, "LAK": 5.13, "HSE06": 4.97}, {"member": "cell 7, site 133, O 178 (InGa)", "r²SCAN": 6.59, "LAK": 6.31, "HSE06": 6.8}, {"member": "cell 7, site 74, O 97 (In2)", "r²SCAN": 5.61, "LAK": 5.74, "HSE06": 5.69}, {"member": "cell 7, site 87, O 99 (Ga2)", "r²SCAN": 6.13, "LAK": 6.0, "HSE06": 6.29}, {"member": "cell 8, site 135, O 106 (Ga2)", "r²SCAN": 6.8, "LAK": 6.55, "HSE06": 6.96}, {"member": "cell 8, site 169, O 169 (In2Ga)", "r²SCAN": 1.91, "LAK": 1.92, "HSE06": 1.94}, {"member": "cell 8, site 73, O 177 (In3)", "note": "Its form leaves a lasting rearrangement of the film.", "r²SCAN": 5.27, "LAK": 5.61, "HSE06": 5.23}, {"member": "cell 8, site 88, O 146 (InGa)", "r²SCAN": 5.92, "LAK": 5.81, "HSE06": 6.05}], "agreement": {"margin": 0.02, "all methods": {"on_each_member's_sign": {"agree": 32, "disagree": 0}, "on_each_pair's_order": {"agree": 451, "disagree": 35, "too_close_to_tell": 10}}, "LAK against r²SCAN": {"on_each_member's_sign": {"agree": 32, "disagree": 0}, "on_each_pair's_order": {"agree": 461, "disagree": 25, "too_close_to_tell": 10}, "mean_difference": 0.12, "mean_absolute_difference_as_percent_of_the_mean_size": 3.9, "mean_absolute_difference_in_changes_between_members_as_percent_of_their_mean_size": 18.1}, "HSE06 against r²SCAN": {"on_each_member's_sign": {"agree": 32, "disagree": 0}, "on_each_pair's_order": {"agree": 481, "disagree": 7, "too_close_to_tell": 8}, "mean_difference": 0.0541, "mean_absolute_difference_as_percent_of_the_mean_size": 1.3, "mean_absolute_difference_in_changes_between_members_as_percent_of_their_mean_size": 7.2}}}, {"quantity": "the size of ¹⁷O's C_Q at the most changed O within 4 Å at charge −1, in MHz", "methods_and_checks": ["Plane-wave PAW DFT in VASP 6.6.1, with the potentials In_d, Ga_d_GW, Zn, O and H, at 450 eV, in a periodic amorphous cell of about 72 metal atoms, made self-consistent at the one k-point (¼, ¼, ¼). Each run begins with a rough one in PBEsol, which in a charged cell gives a BRMIX warning, as it starts from neutral atoms. Every run is a single point at a structure that r²SCAN relaxed in our DFT code, in a cell that a learned potential had quenched. A defect's structure is a minimum from a search about one site. It needn't be the lowest there, nor its charge the stable one. The cell has one defect for about 100 O, and a uniform background cancels any charge. Its O are matched to the perfect film's by the least movement, which also names any vacant site, and a distance from the defect is from the nearest of that site and its H. r²SCAN and LAK are meta-GGAs, and HSE06 is a screened hybrid. A quadrupole coupling, as NMR sees it, is C_Q = eQV_zz/h, where V_zz is the largest principal value in size of the electric field gradient at the nucleus, with the atoms at rest and no spin. η is that tensor's asymmetry, from 0 to 1, and near 1 the sign of C_Q means little. Q is 2.85783 for ²H, −25.58 for ¹⁷O, 772 for ¹¹⁵In, 107 for ⁷¹Ga and 122 for ⁶⁷Zn, in mb (Pyykkö, Mol. Phys. 116, 1328, 2018), the last good to 8%. The cores are frozen, so their polarisation is left out. The atoms described are any H, any hydroxyl's O, the nearest metal to any H on metal and, where electrons are trapped, the nearby metal or pair of metals whose spheres gain most s electrons in r²SCAN. Beside an H, those must also match the metals that hold the electrons in our DFT code. If that leaves no O or no metal, the most changed one is added, which is that within 4 Å whose 1s level the defect moves most, up or down. In, Ga and Zn count as bonded to O within 2.65, 2.35 and 2.5 Å, and to H within 2.45, 2.2 and 2.25, and H to O within 1.3. Against PySCF's r²SCAN with all electrons in 11 small molecules, the gradients at In, Ga and Zn were on average 10 to 12% too small with the usual potentials, and 2 to 4% with semicore ones, which free the next s and p shells. With either they were about 4% too small at O, and 3% too large at H. In four cells of amorphous InGaZnO₄, semicore potentials raised In's by 10%, Ga's by 9% and Zn's by 4%. No value here is corrected for that. In five defects' cells with the usual potentials, a cutoff of 600 eV or four k-points moved an element's in r²SCAN by under 1% on average. No larger cell was tried, and no second code has repeated a film. Against seven measured couplings of Zn, Ga and O in crystalline oxides and hydroxides, r²SCAN's median miss was 20%, which misses our bar of 15%, LAK's 20% and HSE06's 18%. r²SCAN's were 20 to 26% too small at three Ga, 43% at the one Zn, and up to 17% too large at three O. With semicore potentials, which we tried afterwards, its median miss was 18%. We found none at In or H, or in a film."], "members": [{"member": "cell 1, site 124, O 176 (In2Ga)", "note": "Its form is of a sort that usually isn't the lowest at this charge.", "r²SCAN": 3.43, "LAK": 3.3, "HSE06": 3.55}, {"member": "cell 1, site 140, O 175 (InGa2)", "note": "Its form leaves a lasting rearrangement of the film. Its form is of a sort that usually isn't the lowest at this charge.", "r²SCAN": 4.81, "LAK": 4.45, "HSE06": 4.98}, {"member": "cell 1, site 163, O 100 (In2Ga2)", "note": "Its form leaves a lasting rearrangement of the film. Its form is of a sort that usually isn't the lowest at this charge.", "r²SCAN": 1.76, "LAK": 1.69, "HSE06": 1.82}, {"member": "cell 1, site 78, O 131 (In3Ga)", "note": "Its form is of a sort that usually isn't the lowest at this charge.", "r²SCAN": 2.4, "LAK": 2.3, "HSE06": 2.47}, {"note": "Its form is of a sort that usually isn't the lowest at this charge.", "r²SCAN": 3.78, "LAK": 3.65, "HSE06": 3.89}, {"note": "Its form is of a sort that usually isn't the lowest at this charge.", "r²SCAN": 4.9, "LAK": 4.59, "HSE06": 5.16}, {"member": "cell 2, site 133, O 133 (In2Ga)", "note": "Its form is of a sort that usually isn't the lowest at this charge.", "LAK": 3.37, "HSE06": 3.76}, {"member": "cell 2, site 170, O 107 (InGa2)", "note": "Its form is of a sort that usually isn't the lowest at this charge.", "r²SCAN": 3.68, "HSE06": 3.7}, {"note": "Its form is of a sort that usually isn't the lowest at this charge.", "r²SCAN": 5.85, "LAK": 5.51, "HSE06": 6.04}, {"member": "cell 3, site 133, O 156 (In2Ga)", "note": "Its form is of a sort that usually isn't the lowest at this charge.", "r²SCAN": 4.73, "LAK": 4.4, "HSE06": 4.93}, {"member": "cell 3, site 149, O 97 (In2Ga2)", "note": "Its form leaves a lasting rearrangement of the film. Its form is of a sort that usually isn't the lowest at this charge.", "r²SCAN": 3.78, "HSE06": 3.89}, {"member": "cell 3, site 88, O 163 (InGa2)", "note": "Its form leaves a lasting rearrangement of the film. Its form is of a sort that usually isn't the lowest at this charge.", "r²SCAN": 5.23, "LAK": 4.9, "HSE06": 5.44}, {"member": "cell 4, site 108, O 118 (In3Ga)", "note": "Its form is of a sort that usually isn't the lowest at this charge.", "r²SCAN": 1.66, "LAK": 1.56, "HSE06": 1.73}, {"member": "cell 4, site 131, O 150 (In2Ga)", "note": "Its form is of a sort that usually isn't the lowest at this charge.", "r²SCAN": 4.4, "LAK": 4.01, "HSE06": 4.62}, {"member": "cell 4, site 163, O 149 (InGa2)", "note": "Its form leaves a lasting rearrangement of the film. Its form is of a sort that usually isn't the lowest at this charge.", "r²SCAN": 5.82, "LAK": 5.34, "HSE06": 6.09}, {"member": "cell 4, site 91, O 170 (InGa3)", "note": "Its form is of a sort that usually isn't the lowest at this charge.", "r²SCAN": 2.78, "LAK": 2.7, "HSE06": 2.81}, {"member": "cell 5, site 122, O 84 (Ga3)", "note": "Its form is of a sort that usually isn't the lowest at this charge.", "r²SCAN": 5.87, "LAK": 5.54, "HSE06": 6.03}, {"member": "cell 5, site 125, O 169 (In3Ga)", "note": "Its form leaves a lasting rearrangement of the film. Its form is of a sort that usually isn't the lowest at this charge.", "r²SCAN": 3.8, "LAK": 3.68, "HSE06": 3.9}, {"member": "cell 5, site 135, O 168 (Ga3)", "note": "Its form is of a sort that usually isn't the lowest at this charge.", "r²SCAN": 4.37, "LAK": 4.13, "HSE06": 4.53}, {"note": "Its form is of a sort that usually isn't the lowest at this charge.", "r²SCAN": 4.71, "LAK": 4.17, "HSE06": 5.02}, {"member": "cell 6, site 109, O 77 (In3Ga)", "note": "Its form leaves a lasting rearrangement of the film. Its form is of a sort that usually isn't the lowest at this charge.", "r²SCAN": 2.8, "LAK": 2.66, "HSE06": 2.91}, {"member": "cell 6, site 122, O 103 (In2Ga2)", "note": "Its form leaves a lasting rearrangement of the film. Its form is of a sort that usually isn't the lowest at this charge.", "r²SCAN": 3.65, "LAK": 3.56, "HSE06": 3.73}, {"member": "cell 6, site 76, O 84 (InGa2)", "note": "Its form is of a sort that usually isn't the lowest at this charge.", "r²SCAN": 5.64, "LAK": 5.39, "HSE06": 5.83}, {"member": "cell 6, site 79, O 79 (In3)", "note": "Its form is of a sort that usually isn't the lowest at this charge.", "r²SCAN": 3.77, "LAK": 3.53, "HSE06": 3.98}, {"member": "cell 7, site 116, O 137 (In2Ga)", "note": "Its form is of a sort that usually isn't the lowest at this charge.", "LAK": 3.38, "HSE06": 3.86}, {"member": "cell 7, site 133, O 133 (In3Ga)", "note": "Its form is of a sort that usually isn't the lowest at this charge.", "r²SCAN": 3.63, "HSE06": 3.67}, {"member": "cell 7, site 74, O 124 (InGa2)", "note": "Its form is of a sort that usually isn't the lowest at this charge.", "r²SCAN": 5.52, "LAK": 5.1, "HSE06": 5.76}, {"member": "cell 7, site 87, O 99 (InGa2)", "note": "Its form leaves a lasting rearrangement of the film. Its form is of a sort that usually isn't the lowest at this charge.", "r²SCAN": 4.43, "LAK": 4.07, "HSE06": 4.63}, {"member": "cell 8, site 135, O 135 (InGa2)", "note": "Its form is of a sort that usually isn't the lowest at this charge.", "r²SCAN": 4.86, "LAK": 4.42, "HSE06": 5.11}, {"member": "cell 8, site 169, O 78 (InGa2)", "note": "Its form is of a sort that usually isn't the lowest at this charge.", "r²SCAN": 5.51, "LAK": 5.21, "HSE06": 5.67}, {"member": "cell 8, site 73, O 84 (Ga3)", "note": "Its form is of a sort that usually isn't the lowest at this charge.", "r²SCAN": 4.47, "LAK": 4.06, "HSE06": 4.73}, {"member": "cell 8, site 88, O 120 (In2Ga2)", "note": "Its form leaves a lasting rearrangement of the film. Its form is of a sort that usually isn't the lowest at this charge.", "r²SCAN": 2.67, "LAK": 2.64, "HSE06": 2.66}]}, {"quantity": "the size of ¹¹⁵In's C_Q at the most changed metal within 4 Å at charge +1, in MHz", "methods_and_checks": ["Plane-wave PAW DFT in VASP 6.6.1, with the potentials In_d, Ga_d_GW, Zn, O and H, at 450 eV, in a periodic amorphous cell of about 72 metal atoms, made self-consistent at the one k-point (¼, ¼, ¼). Each run begins with a rough one in PBEsol, which in a charged cell gives a BRMIX warning, as it starts from neutral atoms. Every run is a single point at a structure that r²SCAN relaxed in our DFT code, in a cell that a learned potential had quenched. A defect's structure is a minimum from a search about one site. It needn't be the lowest there, nor its charge the stable one. The cell has one defect for about 100 O, and a uniform background cancels any charge. Its O are matched to the perfect film's by the least movement, which also names any vacant site, and a distance from the defect is from the nearest of that site and its H. r²SCAN and LAK are meta-GGAs, and HSE06 is a screened hybrid. A quadrupole coupling, as NMR sees it, is C_Q = eQV_zz/h, where V_zz is the largest principal value in size of the electric field gradient at the nucleus, with the atoms at rest and no spin. η is that tensor's asymmetry, from 0 to 1, and near 1 the sign of C_Q means little. Q is 2.85783 for ²H, −25.58 for ¹⁷O, 772 for ¹¹⁵In, 107 for ⁷¹Ga and 122 for ⁶⁷Zn, in mb (Pyykkö, Mol. Phys. 116, 1328, 2018), the last good to 8%. The cores are frozen, so their polarisation is left out. The atoms described are any H, any hydroxyl's O, the nearest metal to any H on metal and, where electrons are trapped, the nearby metal or pair of metals whose spheres gain most s electrons in r²SCAN. Beside an H, those must also match the metals that hold the electrons in our DFT code. If that leaves no O or no metal, the most changed one is added, which is that within 4 Å whose 1s level the defect moves most, up or down. In, Ga and Zn count as bonded to O within 2.65, 2.35 and 2.5 Å, and to H within 2.45, 2.2 and 2.25, and H to O within 1.3. Against PySCF's r²SCAN with all electrons in 11 small molecules, the gradients at In, Ga and Zn were on average 10 to 12% too small with the usual potentials, and 2 to 4% with semicore ones, which free the next s and p shells. With either they were about 4% too small at O, and 3% too large at H. In four cells of amorphous InGaZnO₄, semicore potentials raised In's by 10%, Ga's by 9% and Zn's by 4%. No value here is corrected for that. In five defects' cells with the usual potentials, a cutoff of 600 eV or four k-points moved an element's in r²SCAN by under 1% on average. No larger cell was tried, and no second code has repeated a film. Against seven measured couplings of Zn, Ga and O in crystalline oxides and hydroxides, r²SCAN's median miss was 20%, which misses our bar of 15%, LAK's 20% and HSE06's 18%. r²SCAN's were 20 to 26% too small at three Ga, 43% at the one Zn, and up to 17% too large at three O. With semicore potentials, which we tried afterwards, its median miss was 18%. We found none at In or H, or in a film."], "members": [{"member": "cell 1, site 140, In 19 (6 O)", "note": "Its form lies over another that a wider search found at its site.", "r²SCAN": 269.0, "LAK": 267.0, "HSE06": 281.0}, {"member": "cell 1, site 163, In 7 (5 O)", "r²SCAN": 206.0, "LAK": 205.0, "HSE06": 218.0}, {"member": "cell 1, site 78, In 9 (5 O)", "note": "Its form lies over another that a wider search found at its site.", "LAK": 243.0, "HSE06": 259.0}, {"member": "cell 2, site 133, In 19 (5 O)", "r²SCAN": 198.0, "LAK": 197.0, "HSE06": 210.0}, {"member": "cell 2, site 170, In 13 (5 O)", "r²SCAN": 342.0, "LAK": 338.0}, {"member": "cell 3, site 133, In 17 (5 O)", "r²SCAN": 154.0, "LAK": 153.0, "HSE06": 164.0}, {"member": "cell 3, site 149, In 19 (5 O)", "note": "Its form leaves a lasting rearrangement of the film.", "r²SCAN": 318.0, "LAK": 314.0, "HSE06": 335.0}, {"member": "cell 4, site 131, In 9 (5 O)", "note": "Its form leaves a lasting rearrangement of the film.", "r²SCAN": 289.0, "LAK": 286.0, "HSE06": 306.0}, {"member": "cell 4, site 163, In 23 (4 O)", "r²SCAN": 302.0, "LAK": 297.0, "HSE06": 317.0}, {"member": "cell 4, site 91, In 22 (5 O)", "note": "Its form leaves a lasting rearrangement of the film.", "r²SCAN": 258.0, "LAK": 253.0, "HSE06": 273.0}, {"member": "cell 5, site 122, In 11 (6 O)", "r²SCAN": 106.0, "LAK": 106.0, "HSE06": 113.0}, {"member": "cell 5, site 135, In 17 (5 O)", "r²SCAN": 200.0, "LAK": 196.0, "HSE06": 212.0}, {"member": "cell 5, site 99, In 14 (6 O)", "note": "Its form leaves a lasting rearrangement of the film.", "r²SCAN": 161.0, "LAK": 159.0, "HSE06": 170.0}, {"member": "cell 6, site 109, In 18 (5 O)", "r²SCAN": 307.0, "LAK": 304.0, "HSE06": 320.0}, {"member": "cell 6, site 79, In 35 (5 O)", "note": "Its form leaves a lasting rearrangement of the film.", "r²SCAN": 218.0, "LAK": 216.0, "HSE06": 230.0}, {"member": "cell 7, site 116, In 12 (6 O)", "note": "Its form leaves a lasting rearrangement of the film.", "r²SCAN": 132.0, "LAK": 129.0, "HSE06": 138.0}, {"member": "cell 7, site 133, In 27 (6 O)", "r²SCAN": 173.0, "LAK": 171.0, "HSE06": 182.0}, {"member": "cell 7, site 74, In 21 (5 O)", "r²SCAN": 68.0, "LAK": 67.0, "HSE06": 72.0}, {"member": "cell 8, site 73, In 35 (5 O)", "note": "Its form leaves a lasting rearrangement of the film.", "r²SCAN": 178.0, "LAK": 178.0, "HSE06": 189.0}]}, {"quantity": "the size of ¹¹⁵In's C_Q at the nearest metal to an H on metal at charge −1, in MHz", "methods_and_checks": ["Plane-wave PAW DFT in VASP 6.6.1, with the potentials In_d, Ga_d_GW, Zn, O and H, at 450 eV, in a periodic amorphous cell of about 72 metal atoms, made self-consistent at the one k-point (¼, ¼, ¼). Each run begins with a rough one in PBEsol, which in a charged cell gives a BRMIX warning, as it starts from neutral atoms. Every run is a single point at a structure that r²SCAN relaxed in our DFT code, in a cell that a learned potential had quenched. A defect's structure is a minimum from a search about one site. It needn't be the lowest there, nor its charge the stable one. The cell has one defect for about 100 O, and a uniform background cancels any charge. Its O are matched to the perfect film's by the least movement, which also names any vacant site, and a distance from the defect is from the nearest of that site and its H. r²SCAN and LAK are meta-GGAs, and HSE06 is a screened hybrid. A quadrupole coupling, as NMR sees it, is C_Q = eQV_zz/h, where V_zz is the largest principal value in size of the electric field gradient at the nucleus, with the atoms at rest and no spin. η is that tensor's asymmetry, from 0 to 1, and near 1 the sign of C_Q means little. Q is 2.85783 for ²H, −25.58 for ¹⁷O, 772 for ¹¹⁵In, 107 for ⁷¹Ga and 122 for ⁶⁷Zn, in mb (Pyykkö, Mol. Phys. 116, 1328, 2018), the last good to 8%. The cores are frozen, so their polarisation is left out. The atoms described are any H, any hydroxyl's O, the nearest metal to any H on metal and, where electrons are trapped, the nearby metal or pair of metals whose spheres gain most s electrons in r²SCAN. Beside an H, those must also match the metals that hold the electrons in our DFT code. If that leaves no O or no metal, the most changed one is added, which is that within 4 Å whose 1s level the defect moves most, up or down. In, Ga and Zn count as bonded to O within 2.65, 2.35 and 2.5 Å, and to H within 2.45, 2.2 and 2.25, and H to O within 1.3. Against PySCF's r²SCAN with all electrons in 11 small molecules, the gradients at In, Ga and Zn were on average 10 to 12% too small with the usual potentials, and 2 to 4% with semicore ones, which free the next s and p shells. With either they were about 4% too small at O, and 3% too large at H. In four cells of amorphous InGaZnO₄, semicore potentials raised In's by 10%, Ga's by 9% and Zn's by 4%. No value here is corrected for that. In five defects' cells with the usual potentials, a cutoff of 600 eV or four k-points moved an element's in r²SCAN by under 1% on average. No larger cell was tried, and no second code has repeated a film. Against seven measured couplings of Zn, Ga and O in crystalline oxides and hydroxides, r²SCAN's median miss was 20%, which misses our bar of 15%, LAK's 20% and HSE06's 18%. r²SCAN's were 20 to 26% too small at three Ga, 43% at the one Zn, and up to 17% too large at three O. With semicore potentials, which we tried afterwards, its median miss was 18%. We found none at In or H, or in a film."], "members": [{"note": "Its form is of a sort that usually isn't the lowest at this charge.", "r²SCAN": 331.0, "LAK": 329.0, "HSE06": 345.0}, {"member": "cell 3, site 133, In 24 (4 O and 1 H)", "note": "Its form is of a sort that usually isn't the lowest at this charge.", "r²SCAN": 288.0, "LAK": 284.0, "HSE06": 300.0}, {"member": "cell 3, site 149, In 31 (4 O and 1 H)", "note": "Its form leaves a lasting rearrangement of the film. Its form is of a sort that usually isn't the lowest at this charge.", "r²SCAN": 209.0, "LAK": 208.0, "HSE06": 220.0}, {"member": "cell 4, site 131, In 29 (5 O and 1 H)", "note": "Its form is of a sort that usually isn't the lowest at this charge.", "r²SCAN": 174.0, "LAK": 175.0, "HSE06": 184.0}, {"member": "cell 4, site 163, In 23 (3 O and 1 H)", "note": "Its form leaves a lasting rearrangement of the film. Its form is of a sort that usually isn't the lowest at this charge.", "r²SCAN": 406.0, "LAK": 399.0, "HSE06": 424.0}, {"member": "cell 4, site 91, In 17 (5 O and 1 H)", "note": "Its form is of a sort that usually isn't the lowest at this charge.", "r²SCAN": 179.0, "HSE06": 186.0}, {"member": "cell 5, site 125, In 5 (5 O and 1 H)", "note": "Its form leaves a lasting rearrangement of the film. Its form is of a sort that usually isn't the lowest at this charge.", "r²SCAN": 273.0, "LAK": 271.0, "HSE06": 285.0}, {"member": "cell 6, site 122, In 30 (5 O and 1 H)", "note": "Its form leaves a lasting rearrangement of the film. Its form is of a sort that usually isn't the lowest at this charge.", "r²SCAN": 260.0, "LAK": 259.0, "HSE06": 271.0}, {"member": "cell 6, site 76, In 27 (5 O and 1 H)", "note": "Its form is of a sort that usually isn't the lowest at this charge.", "r²SCAN": 331.0, "LAK": 328.0, "HSE06": 350.0}, {"member": "cell 6, site 79, In 34 (4 O and 1 H)", "note": "Its form is of a sort that usually isn't the lowest at this charge.", "r²SCAN": 183.0, "HSE06": 191.0}, {"member": "cell 7, site 116, In 15 (4 O and 1 H)", "note": "Its form is of a sort that usually isn't the lowest at this charge.", "r²SCAN": 240.0, "LAK": 239.0}, {"member": "cell 7, site 133, In 1 (3 O and 1 H)", "note": "Its form is of a sort that usually isn't the lowest at this charge.", "r²SCAN": 448.0, "LAK": 439.0, "HSE06": 467.0}]}]}